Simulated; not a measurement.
{"series": "N atoms in place of O in amorphous In–Ga–Zn oxide (In:Ga:Zn = 5:1:6)", "what_changes": "the site, named by the metals about the O that was taken out", "about": "These values are gathered from the members' own records, and the series may have further members that aren't given here. A pair of members is compared in the methods that have both. The methods disagree on it if two put it in opposite orders, each by more than any stated margin, and it's otherwise too close to tell if one is within that margin. Signs are counted likewise. A percentage is null where the mean size is within the margin. Agreement between methods doesn't show that they're right.", "quantities": [{"quantity": "the level (+1/−1) from the conduction edge, in eV", "methods_and_checks": ["Plane-wave PAW DFT in our DFT code, in periodic amorphous cells of about 72 metal atoms that a learned potential quenched and r²SCAN relaxed. r²SCAN found the structures, and the hybrids are single points there. DD-PBE0 has 1/ε∞ of exact exchange, and HISS is a double range-separated hybrid. Each site is an O that was chosen at random, apart from its cell's others. \"HSE06, relaxed\" is no single point, but has each structure converged again in HSE06. At each charge DFT relaxed starting structures about the site. Where a first round of those gave a form of the wanted sort, with an even number of electrons, a learned potential proposed more. The lowest form of that sort was taken, which needn't be the lowest in the cell. Where hops were searched, it then settled, step by step, into any lower minimum that it reaches with its charge kept, either over less than 0.2 eV or, if that minimum is no hop away, by a way no higher than its lowest hop. The film wasn't annealed about it. At −1 it's the ion N³⁻ at the chosen O's site, or within 2.5 Å of it. At 0 that N has one hole, and at +1 it's bonded to a neighbouring O, wherever the two then lie. A lone N with two holes, or one that is bonded to several O, wasn't searched. A single hole counts as trapped if two atoms have at least 0.45 of its spin in r²SCAN, by Hirshfeld's moments. r²SCAN tends to spread a hole, and to distort the film too little about it. It may find none where a hybrid would, and the hybrids' single points may bind one too weakly. That, or a missed form, would make the correlation energy U too low. A formation energy has the Fermi level at the same method's conduction edge, counts N from ½N₂ and O from ½O₂ at rest, and has Kumagai and Oba's correction for a charge's images. A level (q/q′) is the Fermi level at which those charges' lowest forms tie. Unless they say otherwise, levels are counted from the same method's conduction edge in the perfect cell, with its atoms at rest, so a positive one is in the band. The valence edge is that cell's highest filled level, and a level under it means that the holes would rather be in the band. Two charges' forms may lie at different places, and what is calculated from both then includes the energy of that move. A site that has no such form, as one that traps nothing, has no value. At 30 sites of ten such defects in three compositions, r²SCAN's search was repeated with up to twice the starts and other random shakes. Of their 55 forms, 51 kept their energy within 0.05 eV. The other four differed by 0.3 to 0.5 eV (20 to 35% of r²SCAN's mean gap), two each way, so a search can miss a lower form. In cells four times as large, relaxed again in r²SCAN at the lower cutoff and with no new search, 55 formation energies moved by 0.13 eV, and 39 levels by 0.12 (root mean squares; both about 9% of that gap). Those of charged added O, of two holes and of two trapped electrons moved by up to 0.5. At the same structures, 16 r²SCAN levels differed in VASP by 0.04 eV, and 47 formation energies by 0.08 (root mean squares; 3 and 6% of that gap). From each method's conduction edge, 27 two-electron levels of added O, and of N, F or Cl in an O's place, lay on average 0.60 eV higher in r²SCAN than in the RPA with G₀W₀'s edge, and 0.42 higher in HSE06 (20 and 14% of G₀W₀'s gap). DD-PBE0's and HISS's differed from the RPA's by 2 and 4% of it (root mean squares). No energy or level of this defect in an amorphous film was compared with a measurement, so those and their trends with composition are unchecked. In crystals, the enthalpies of making Zn₃N₂, GaN and InN from their metals' oxides and N₂, with O₂ given off, were compared with measured ones, at 298 K and with r²SCAN's harmonic modes. HSE06's were 8% too low (0.39 eV for each N; a root mean square), which misses our bar of 0.2 eV, DD-PBE0's 8%, r²SCAN's 6% and HISS's 3%. HSE06's changes between metals were off by 22% of the measured changes, within our bar of 50%. In crystalline ZnO, the (0/−1) level's depth under the conduction edge was compared with a measured optical threshold. HSE06's was 45% too shallow (0.95 eV), which misses our bar of 0.3 eV, r²SCAN's 72%, DD-PBE0's 30% and HISS's 27%, though a threshold can overstate a level's depth. There HSE06 puts most of the neutral form's hole on N, as is observed. The level's change between oxides is unchecked. HSE06's gap of amorphous InGaZnO₄ is 21% under measured ones, and DD-PBE0's and HISS's are 8 to 9% over."], "members": [{"member": "cell 1, site 137 (InZn3)", "note": "One of its forms is shallow in r²SCAN.", "r²SCAN": -0.2, "HSE06": -0.4, "DD-PBE0": -0.73, "HISS": -0.87, "HSE06, relaxed": -0.44}, {"member": "cell 1, site 149 (In2Zn2)", "note": "Its charges' forms lie 2.5 Å apart. One of its forms is shallow in r²SCAN.", "r²SCAN": -0.18, "HSE06": -0.36, "DD-PBE0": -0.68, "HISS": -0.76, "HSE06, relaxed": -0.4}, {"member": "cell 2, site 109 (InGaZn)", "note": "Its defect led to a lower form of the cell.", "r²SCAN": -0.21, "HSE06": -0.46, "DD-PBE0": -0.79, "HISS": -1.01, "HSE06, relaxed": -0.48}, {"member": "cell 2, site 145 (In3)", "r²SCAN": -0.06, "HSE06": -0.21, "DD-PBE0": -0.53, "HISS": -0.54, "HSE06, relaxed": -0.26}, {"member": "cell 3, site 73 (InGaZn)", "note": "Its defect led to a lower form of the cell.", "r²SCAN": 0.09, "HSE06": 0.01, "DD-PBE0": -0.32, "HISS": -0.33, "HSE06, relaxed": -0.03}, {"member": "cell 3, site 97 (In4)", "note": "Its charges' forms lie 2.4 Å apart.", "r²SCAN": -0.78, "HSE06": -0.99, "DD-PBE0": -1.32, "HISS": -1.42, "HSE06, relaxed": -1.02}, {"member": "cell 4, site 151 (In2Ga)", "r²SCAN": -0.69, "HSE06": -0.9, "DD-PBE0": -1.23, "HISS": -1.36, "HSE06, relaxed": -0.91}, {"member": "cell 4, site 81 (In2Zn2)", "r²SCAN": -0.05, "HSE06": -0.25, "DD-PBE0": -0.57, "HISS": -0.68, "HSE06, relaxed": -0.27}, {"member": "cell 5, site 148 (In2Zn2)", "r²SCAN": -0.44, "HSE06": -0.64, "DD-PBE0": -0.97, "HISS": -1.09, "HSE06, relaxed": -0.67}, {"member": "cell 5, site 76 (Zn4)", "r²SCAN": -0.77, "HSE06": -0.98, "DD-PBE0": -1.31, "HISS": -1.45, "HSE06, relaxed": -1.01}, {"member": "cell 6, site 120 (In2Zn2)", "note": "One of its forms is shallow in r²SCAN.", "r²SCAN": -0.39, "HSE06": -0.58, "DD-PBE0": -0.91, "HISS": -1.07, "HSE06, relaxed": -0.62}, {"member": "cell 6, site 130 (InZn2)", "r²SCAN": -0.48, "HSE06": -0.65, "DD-PBE0": -0.98, "HISS": -1.07, "HSE06, relaxed": -0.69}, {"member": "cell 7, site 101 (In2Zn2)", "r²SCAN": -0.15, "HSE06": -0.31, "DD-PBE0": -0.63, "HISS": -0.69, "HSE06, relaxed": -0.33}, {"member": "cell 7, site 121 (In2Ga)", "r²SCAN": -0.07, "HSE06": -0.16, "DD-PBE0": -0.49, "HISS": -0.51, "HSE06, relaxed": -0.18}], "agreement": {"margin": 0.05, "all methods": {"on_each_member's_sign": {"agree": 12, "disagree": 1, "too_close_to_tell": 1}, "on_each_pair's_order": {"agree": 78, "disagree": 0, "too_close_to_tell": 13}}, "HSE06 against r²SCAN": {"on_each_member's_sign": {"agree": 12, "disagree": 0, "too_close_to_tell": 2}, "on_each_pair's_order": {"agree": 80, "disagree": 0, "too_close_to_tell": 11}, "mean_difference": -0.179, "mean_absolute_difference_as_percent_of_the_mean_size": 54.8, "mean_absolute_difference_in_changes_between_members_as_percent_of_their_mean_size": 15.5}, "DD-PBE0 against r²SCAN": {"on_each_member's_sign": {"agree": 12, "disagree": 1, "too_close_to_tell": 1}, "on_each_pair's_order": {"agree": 80, "disagree": 0, "too_close_to_tell": 11}, "mean_difference": -0.506, "mean_absolute_difference_as_percent_of_the_mean_size": 155.3, "mean_absolute_difference_in_changes_between_members_as_percent_of_their_mean_size": 16.1}, "HISS against r²SCAN": {"on_each_member's_sign": {"agree": 12, "disagree": 1, "too_close_to_tell": 1}, "on_each_pair's_order": {"agree": 78, "disagree": 0, "too_close_to_tell": 13}, "mean_difference": -0.605, "mean_absolute_difference_as_percent_of_the_mean_size": 185.7, "mean_absolute_difference_in_changes_between_members_as_percent_of_their_mean_size": 36.6}, "HSE06, relaxed against r²SCAN": {"on_each_member's_sign": {"agree": 12, "disagree": 0, "too_close_to_tell": 2}, "on_each_pair's_order": {"agree": 80, "disagree": 0, "too_close_to_tell": 11}, "mean_difference": -0.209, "mean_absolute_difference_as_percent_of_the_mean_size": 64.3, "mean_absolute_difference_in_changes_between_members_as_percent_of_their_mean_size": 14.6}}}, {"quantity": "the level (+1/0) from the conduction edge, in eV", "methods_and_checks": ["Plane-wave PAW DFT in our DFT code, in periodic amorphous cells of about 72 metal atoms that a learned potential quenched and r²SCAN relaxed. r²SCAN found the structures, and the hybrids are single points there. DD-PBE0 has 1/ε∞ of exact exchange, and HISS is a double range-separated hybrid. Each site is an O that was chosen at random, apart from its cell's others. \"HSE06, relaxed\" is no single point, but has each structure converged again in HSE06. At each charge DFT relaxed starting structures about the site. Where a first round of those gave a form of the wanted sort, with an even number of electrons, a learned potential proposed more. The lowest form of that sort was taken, which needn't be the lowest in the cell. Where hops were searched, it then settled, step by step, into any lower minimum that it reaches with its charge kept, either over less than 0.2 eV or, if that minimum is no hop away, by a way no higher than its lowest hop. The film wasn't annealed about it. At −1 it's the ion N³⁻ at the chosen O's site, or within 2.5 Å of it. At 0 that N has one hole, and at +1 it's bonded to a neighbouring O, wherever the two then lie. A lone N with two holes, or one that is bonded to several O, wasn't searched. A single hole counts as trapped if two atoms have at least 0.45 of its spin in r²SCAN, by Hirshfeld's moments. r²SCAN tends to spread a hole, and to distort the film too little about it. It may find none where a hybrid would, and the hybrids' single points may bind one too weakly. That, or a missed form, would make the correlation energy U too low. A formation energy has the Fermi level at the same method's conduction edge, counts N from ½N₂ and O from ½O₂ at rest, and has Kumagai and Oba's correction for a charge's images. A level (q/q′) is the Fermi level at which those charges' lowest forms tie. Unless they say otherwise, levels are counted from the same method's conduction edge in the perfect cell, with its atoms at rest, so a positive one is in the band. The valence edge is that cell's highest filled level, and a level under it means that the holes would rather be in the band. Two charges' forms may lie at different places, and what is calculated from both then includes the energy of that move. A site that has no such form, as one that traps nothing, has no value. At 30 sites of ten such defects in three compositions, r²SCAN's search was repeated with up to twice the starts and other random shakes. Of their 55 forms, 51 kept their energy within 0.05 eV. The other four differed by 0.3 to 0.5 eV (20 to 35% of r²SCAN's mean gap), two each way, so a search can miss a lower form. In cells four times as large, relaxed again in r²SCAN at the lower cutoff and with no new search, 55 formation energies moved by 0.13 eV, and 39 levels by 0.12 (root mean squares; both about 9% of that gap). Those of charged added O, of two holes and of two trapped electrons moved by up to 0.5. At the same structures, 16 r²SCAN levels differed in VASP by 0.04 eV, and 47 formation energies by 0.08 (root mean squares; 3 and 6% of that gap). From each method's conduction edge, 27 two-electron levels of added O, and of N, F or Cl in an O's place, lay on average 0.60 eV higher in r²SCAN than in the RPA with G₀W₀'s edge, and 0.42 higher in HSE06 (20 and 14% of G₀W₀'s gap). DD-PBE0's and HISS's differed from the RPA's by 2 and 4% of it (root mean squares). No energy or level of this defect in an amorphous film was compared with a measurement, so those and their trends with composition are unchecked. In crystals, the enthalpies of making Zn₃N₂, GaN and InN from their metals' oxides and N₂, with O₂ given off, were compared with measured ones, at 298 K and with r²SCAN's harmonic modes. HSE06's were 8% too low (0.39 eV for each N; a root mean square), which misses our bar of 0.2 eV, DD-PBE0's 8%, r²SCAN's 6% and HISS's 3%. HSE06's changes between metals were off by 22% of the measured changes, within our bar of 50%. In crystalline ZnO, the (0/−1) level's depth under the conduction edge was compared with a measured optical threshold. HSE06's was 45% too shallow (0.95 eV), which misses our bar of 0.3 eV, r²SCAN's 72%, DD-PBE0's 30% and HISS's 27%, though a threshold can overstate a level's depth. There HSE06 puts most of the neutral form's hole on N, as is observed. The level's change between oxides is unchecked. HSE06's gap of amorphous InGaZnO₄ is 21% under measured ones, and DD-PBE0's and HISS's are 8 to 9% over."], "members": [{"member": "cell 1, site 137 (InZn3)", "r²SCAN": -0.38, "HSE06": -0.38, "DD-PBE0": -0.71, "HISS": -0.93, "HSE06, relaxed": -0.44}, {"member": "cell 1, site 149 (In2Zn2)", "note": "Its charges' forms lie 2.5 Å apart.", "r²SCAN": -0.37, "HSE06": -0.37, "DD-PBE0": -0.69, "HISS": -0.82, "HSE06, relaxed": -0.43}, {"member": "cell 2, site 109 (InGaZn)", "note": "Its defect led to a lower form of the cell.", "r²SCAN": -0.26, "HSE06": -0.34, "DD-PBE0": -0.68, "HISS": -1.09, "HSE06, relaxed": -0.34}, {"member": "cell 2, site 145 (In3)", "r²SCAN": 0.1, "HSE06": 0.1, "DD-PBE0": -0.23, "HISS": -0.32, "HSE06, relaxed": 0.05}, {"member": "cell 3, site 73 (InGaZn)", "note": "Its defect led to a lower form of the cell.", "r²SCAN": 0.03, "HSE06": -0.03, "DD-PBE0": -0.37, "HISS": -0.7, "HSE06, relaxed": -0.05}, {"member": "cell 3, site 97 (In4)", "note": "Its charges' forms lie 2.4 Å apart.", "r²SCAN": -0.58, "HSE06": -0.55, "DD-PBE0": -0.87, "HISS": -0.98, "HSE06, relaxed": -0.6}, {"member": "cell 4, site 151 (In2Ga)", "r²SCAN": -1.01, "HSE06": -1.11, "DD-PBE0": -1.45, "HISS": -1.71, "HSE06, relaxed": -1.11}, {"member": "cell 4, site 81 (In2Zn2)", "r²SCAN": 0.1, "HSE06": 0.03, "DD-PBE0": -0.31, "HISS": -0.55, "HSE06, relaxed": 0.0}, {"member": "cell 5, site 148 (In2Zn2)", "r²SCAN": -0.47, "HSE06": -0.6, "DD-PBE0": -0.94, "HISS": -1.22, "HSE06, relaxed": -0.62}, {"member": "cell 5, site 76 (Zn4)", "r²SCAN": -1.19, "HSE06": -1.14, "DD-PBE0": -1.48, "HISS": -1.67, "HSE06, relaxed": -1.18}, {"member": "cell 6, site 120 (In2Zn2)", "r²SCAN": -1.12, "HSE06": -1.2, "DD-PBE0": -1.55, "HISS": -1.92, "HSE06, relaxed": -1.22}, {"member": "cell 6, site 130 (InZn2)", "r²SCAN": -0.71, "HSE06": -0.78, "DD-PBE0": -1.12, "HISS": -1.43, "HSE06, relaxed": -0.82}, {"member": "cell 7, site 101 (In2Zn2)", "r²SCAN": -0.12, "HSE06": -0.11, "DD-PBE0": -0.45, "HISS": -0.63, "HSE06, relaxed": -0.15}, {"member": "cell 7, site 121 (In2Ga)", "r²SCAN": -0.15, "HSE06": -0.1, "DD-PBE0": -0.44, "HISS": -0.6, "HSE06, relaxed": -0.1}], "agreement": {"margin": 0.05, "all methods": {"on_each_member's_sign": {"agree": 11, "disagree": 2, "too_close_to_tell": 1}, "on_each_pair's_order": {"agree": 77, "disagree": 7, "too_close_to_tell": 7}}, "HSE06 against r²SCAN": {"on_each_member's_sign": {"agree": 12, "disagree": 0, "too_close_to_tell": 2}, "on_each_pair's_order": {"agree": 83, "disagree": 1, "too_close_to_tell": 7}, "mean_difference": -0.0321, "mean_absolute_difference_as_percent_of_the_mean_size": 11.1, "mean_absolute_difference_in_changes_between_members_as_percent_of_their_mean_size": 13.4}, "DD-PBE0 against r²SCAN": {"on_each_member's_sign": {"agree": 11, "disagree": 2, "too_close_to_tell": 1}, "on_each_pair's_order": {"agree": 83, "disagree": 2, "too_close_to_tell": 6}, "mean_difference": -0.369, "mean_absolute_difference_as_percent_of_the_mean_size": 78.3, "mean_absolute_difference_in_changes_between_members_as_percent_of_their_mean_size": 14.3}, "HISS against r²SCAN": {"on_each_member's_sign": {"agree": 11, "disagree": 2, "too_close_to_tell": 1}, "on_each_pair's_order": {"agree": 78, "disagree": 7, "too_close_to_tell": 6}, "mean_difference": -0.603, "mean_absolute_difference_as_percent_of_the_mean_size": 128.1, "mean_absolute_difference_in_changes_between_members_as_percent_of_their_mean_size": 35.1}, "HSE06, relaxed against r²SCAN": {"on_each_member's_sign": {"agree": 11, "disagree": 0, "too_close_to_tell": 3}, "on_each_pair's_order": {"agree": 84, "disagree": 0, "too_close_to_tell": 7}, "mean_difference": -0.0629, "mean_absolute_difference_as_percent_of_the_mean_size": 15.2, "mean_absolute_difference_in_changes_between_members_as_percent_of_their_mean_size": 11.7}}}, {"quantity": "the level (0/−1) from the conduction edge, in eV", "methods_and_checks": ["Plane-wave PAW DFT in our DFT code, in periodic amorphous cells of about 72 metal atoms that a learned potential quenched and r²SCAN relaxed. r²SCAN found the structures, and the hybrids are single points there. DD-PBE0 has 1/ε∞ of exact exchange, and HISS is a double range-separated hybrid. Each site is an O that was chosen at random, apart from its cell's others. \"HSE06, relaxed\" is no single point, but has each structure converged again in HSE06. At each charge DFT relaxed starting structures about the site. Where a first round of those gave a form of the wanted sort, with an even number of electrons, a learned potential proposed more. The lowest form of that sort was taken, which needn't be the lowest in the cell. Where hops were searched, it then settled, step by step, into any lower minimum that it reaches with its charge kept, either over less than 0.2 eV or, if that minimum is no hop away, by a way no higher than its lowest hop. The film wasn't annealed about it. At −1 it's the ion N³⁻ at the chosen O's site, or within 2.5 Å of it. At 0 that N has one hole, and at +1 it's bonded to a neighbouring O, wherever the two then lie. A lone N with two holes, or one that is bonded to several O, wasn't searched. A single hole counts as trapped if two atoms have at least 0.45 of its spin in r²SCAN, by Hirshfeld's moments. r²SCAN tends to spread a hole, and to distort the film too little about it. It may find none where a hybrid would, and the hybrids' single points may bind one too weakly. That, or a missed form, would make the correlation energy U too low. A formation energy has the Fermi level at the same method's conduction edge, counts N from ½N₂ and O from ½O₂ at rest, and has Kumagai and Oba's correction for a charge's images. A level (q/q′) is the Fermi level at which those charges' lowest forms tie. Unless they say otherwise, levels are counted from the same method's conduction edge in the perfect cell, with its atoms at rest, so a positive one is in the band. The valence edge is that cell's highest filled level, and a level under it means that the holes would rather be in the band. Two charges' forms may lie at different places, and what is calculated from both then includes the energy of that move. A site that has no such form, as one that traps nothing, has no value. At 30 sites of ten such defects in three compositions, r²SCAN's search was repeated with up to twice the starts and other random shakes. Of their 55 forms, 51 kept their energy within 0.05 eV. The other four differed by 0.3 to 0.5 eV (20 to 35% of r²SCAN's mean gap), two each way, so a search can miss a lower form. In cells four times as large, relaxed again in r²SCAN at the lower cutoff and with no new search, 55 formation energies moved by 0.13 eV, and 39 levels by 0.12 (root mean squares; both about 9% of that gap). Those of charged added O, of two holes and of two trapped electrons moved by up to 0.5. At the same structures, 16 r²SCAN levels differed in VASP by 0.04 eV, and 47 formation energies by 0.08 (root mean squares; 3 and 6% of that gap). From each method's conduction edge, 27 two-electron levels of added O, and of N, F or Cl in an O's place, lay on average 0.60 eV higher in r²SCAN than in the RPA with G₀W₀'s edge, and 0.42 higher in HSE06 (20 and 14% of G₀W₀'s gap). DD-PBE0's and HISS's differed from the RPA's by 2 and 4% of it (root mean squares). No energy or level of this defect in an amorphous film was compared with a measurement, so those and their trends with composition are unchecked. In crystals, the enthalpies of making Zn₃N₂, GaN and InN from their metals' oxides and N₂, with O₂ given off, were compared with measured ones, at 298 K and with r²SCAN's harmonic modes. HSE06's were 8% too low (0.39 eV for each N; a root mean square), which misses our bar of 0.2 eV, DD-PBE0's 8%, r²SCAN's 6% and HISS's 3%. HSE06's changes between metals were off by 22% of the measured changes, within our bar of 50%. In crystalline ZnO, the (0/−1) level's depth under the conduction edge was compared with a measured optical threshold. HSE06's was 45% too shallow (0.95 eV), which misses our bar of 0.3 eV, r²SCAN's 72%, DD-PBE0's 30% and HISS's 27%, though a threshold can overstate a level's depth. There HSE06 puts most of the neutral form's hole on N, as is observed. The level's change between oxides is unchecked. HSE06's gap of amorphous InGaZnO₄ is 21% under measured ones, and DD-PBE0's and HISS's are 8 to 9% over."], "members": [{"member": "cell 1, site 137 (InZn3)", "note": "One of its forms is shallow in r²SCAN.", "r²SCAN": -0.02, "HSE06": -0.43, "DD-PBE0": -0.75, "HISS": -0.82, "HSE06, relaxed": -0.44}, {"member": "cell 1, site 149 (In2Zn2)", "note": "One of its forms is shallow in r²SCAN.", "r²SCAN": 0.01, "HSE06": -0.35, "DD-PBE0": -0.67, "HISS": -0.71, "HSE06, relaxed": -0.37}, {"member": "cell 2, site 109 (InGaZn)", "note": "Its defect led to a lower form of the cell.", "r²SCAN": -0.16, "HSE06": -0.59, "DD-PBE0": -0.9, "HISS": -0.92, "HSE06, relaxed": -0.62}, {"member": "cell 2, site 145 (In3)", "r²SCAN": -0.23, "HSE06": -0.51, "DD-PBE0": -0.83, "HISS": -0.76, "HSE06, relaxed": -0.57}, {"member": "cell 3, site 73 (InGaZn)", "note": "Its defect led to a lower form of the cell.", "r²SCAN": 0.14, "HSE06": 0.04, "DD-PBE0": -0.26, "HISS": 0.04, "HSE06, relaxed": -0.01}, {"member": "cell 3, site 97 (In4)", "r²SCAN": -0.97, "HSE06": -1.43, "DD-PBE0": -1.76, "HISS": -1.86, "HSE06, relaxed": -1.43}, {"member": "cell 4, site 151 (In2Ga)", "r²SCAN": -0.37, "HSE06": -0.69, "DD-PBE0": -1.01, "HISS": -1.0, "HSE06, relaxed": -0.72}, {"member": "cell 4, site 81 (In2Zn2)", "r²SCAN": -0.21, "HSE06": -0.52, "DD-PBE0": -0.83, "HISS": -0.8, "HSE06, relaxed": -0.54}, {"member": "cell 5, site 148 (In2Zn2)", "r²SCAN": -0.41, "HSE06": -0.68, "DD-PBE0": -1.0, "HISS": -0.96, "HSE06, relaxed": -0.72}, {"member": "cell 5, site 76 (Zn4)", "r²SCAN": -0.36, "HSE06": -0.82, "DD-PBE0": -1.15, "HISS": -1.24, "HSE06, relaxed": -0.83}, {"member": "cell 6, site 120 (In2Zn2)", "note": "One of its forms is shallow in r²SCAN.", "r²SCAN": 0.34, "HSE06": 0.04, "DD-PBE0": -0.27, "HISS": -0.23, "HSE06, relaxed": -0.02}, {"member": "cell 6, site 130 (InZn2)", "r²SCAN": -0.26, "HSE06": -0.52, "DD-PBE0": -0.83, "HISS": -0.72, "HSE06, relaxed": -0.56}, {"member": "cell 7, site 101 (In2Zn2)", "r²SCAN": -0.18, "HSE06": -0.5, "DD-PBE0": -0.81, "HISS": -0.75, "HSE06, relaxed": -0.52}, {"member": "cell 7, site 121 (In2Ga)", "r²SCAN": 0.02, "HSE06": -0.22, "DD-PBE0": -0.53, "HISS": -0.43, "HSE06, relaxed": -0.26}], "agreement": {"margin": 0.05, "all methods": {"on_each_member's_sign": {"agree": 9, "disagree": 2, "too_close_to_tell": 3}, "on_each_pair's_order": {"agree": 66, "disagree": 6, "too_close_to_tell": 19}}, "HSE06 against r²SCAN": {"on_each_member's_sign": {"agree": 9, "disagree": 0, "too_close_to_tell": 5}, "on_each_pair's_order": {"agree": 74, "disagree": 2, "too_close_to_tell": 15}, "mean_difference": -0.323, "mean_absolute_difference_as_percent_of_the_mean_size": 122.8, "mean_absolute_difference_in_changes_between_members_as_percent_of_their_mean_size": 32.9}, "DD-PBE0 against r²SCAN": {"on_each_member's_sign": {"agree": 9, "disagree": 2, "too_close_to_tell": 3}, "on_each_pair's_order": {"agree": 74, "disagree": 2, "too_close_to_tell": 15}, "mean_difference": -0.639, "mean_absolute_difference_as_percent_of_the_mean_size": 242.9, "mean_absolute_difference_in_changes_between_members_as_percent_of_their_mean_size": 35.0}, "HISS against r²SCAN": {"on_each_member's_sign": {"agree": 9, "disagree": 1, "too_close_to_tell": 4}, "on_each_pair's_order": {"agree": 66, "disagree": 6, "too_close_to_tell": 19}, "mean_difference": -0.607, "mean_absolute_difference_as_percent_of_the_mean_size": 231.0, "mean_absolute_difference_in_changes_between_members_as_percent_of_their_mean_size": 67.7}, "HSE06, relaxed against r²SCAN": {"on_each_member's_sign": {"agree": 9, "disagree": 0, "too_close_to_tell": 5}, "on_each_pair's_order": {"agree": 74, "disagree": 1, "too_close_to_tell": 16}, "mean_difference": -0.354, "mean_absolute_difference_as_percent_of_the_mean_size": 134.5, "mean_absolute_difference_in_changes_between_members_as_percent_of_their_mean_size": 28.3}}}, {"quantity": "the level (+1/−1) over the valence edge, in eV", "methods_and_checks": ["Plane-wave PAW DFT in our DFT code, in periodic amorphous cells of about 72 metal atoms that a learned potential quenched and r²SCAN relaxed. r²SCAN found the structures, and the hybrids are single points there. DD-PBE0 has 1/ε∞ of exact exchange, and HISS is a double range-separated hybrid. Each site is an O that was chosen at random, apart from its cell's others. \"HSE06, relaxed\" is no single point, but has each structure converged again in HSE06. At each charge DFT relaxed starting structures about the site. Where a first round of those gave a form of the wanted sort, with an even number of electrons, a learned potential proposed more. The lowest form of that sort was taken, which needn't be the lowest in the cell. Where hops were searched, it then settled, step by step, into any lower minimum that it reaches with its charge kept, either over less than 0.2 eV or, if that minimum is no hop away, by a way no higher than its lowest hop. The film wasn't annealed about it. At −1 it's the ion N³⁻ at the chosen O's site, or within 2.5 Å of it. At 0 that N has one hole, and at +1 it's bonded to a neighbouring O, wherever the two then lie. A lone N with two holes, or one that is bonded to several O, wasn't searched. A single hole counts as trapped if two atoms have at least 0.45 of its spin in r²SCAN, by Hirshfeld's moments. r²SCAN tends to spread a hole, and to distort the film too little about it. It may find none where a hybrid would, and the hybrids' single points may bind one too weakly. That, or a missed form, would make the correlation energy U too low. A formation energy has the Fermi level at the same method's conduction edge, counts N from ½N₂ and O from ½O₂ at rest, and has Kumagai and Oba's correction for a charge's images. A level (q/q′) is the Fermi level at which those charges' lowest forms tie. Unless they say otherwise, levels are counted from the same method's conduction edge in the perfect cell, with its atoms at rest, so a positive one is in the band. The valence edge is that cell's highest filled level, and a level under it means that the holes would rather be in the band. Two charges' forms may lie at different places, and what is calculated from both then includes the energy of that move. A site that has no such form, as one that traps nothing, has no value. At 30 sites of ten such defects in three compositions, r²SCAN's search was repeated with up to twice the starts and other random shakes. Of their 55 forms, 51 kept their energy within 0.05 eV. The other four differed by 0.3 to 0.5 eV (20 to 35% of r²SCAN's mean gap), two each way, so a search can miss a lower form. In cells four times as large, relaxed again in r²SCAN at the lower cutoff and with no new search, 55 formation energies moved by 0.13 eV, and 39 levels by 0.12 (root mean squares; both about 9% of that gap). Those of charged added O, of two holes and of two trapped electrons moved by up to 0.5. At the same structures, 16 r²SCAN levels differed in VASP by 0.04 eV, and 47 formation energies by 0.08 (root mean squares; 3 and 6% of that gap). From each method's conduction edge, 27 two-electron levels of added O, and of N, F or Cl in an O's place, lay on average 0.60 eV higher in r²SCAN than in the RPA with G₀W₀'s edge, and 0.42 higher in HSE06 (20 and 14% of G₀W₀'s gap). DD-PBE0's and HISS's differed from the RPA's by 2 and 4% of it (root mean squares). No energy or level of this defect in an amorphous film was compared with a measurement, so those and their trends with composition are unchecked. In crystals, the enthalpies of making Zn₃N₂, GaN and InN from their metals' oxides and N₂, with O₂ given off, were compared with measured ones, at 298 K and with r²SCAN's harmonic modes. HSE06's were 8% too low (0.39 eV for each N; a root mean square), which misses our bar of 0.2 eV, DD-PBE0's 8%, r²SCAN's 6% and HISS's 3%. HSE06's changes between metals were off by 22% of the measured changes, within our bar of 50%. In crystalline ZnO, the (0/−1) level's depth under the conduction edge was compared with a measured optical threshold. HSE06's was 45% too shallow (0.95 eV), which misses our bar of 0.3 eV, r²SCAN's 72%, DD-PBE0's 30% and HISS's 27%, though a threshold can overstate a level's depth. There HSE06 puts most of the neutral form's hole on N, as is observed. The level's change between oxides is unchecked. HSE06's gap of amorphous InGaZnO₄ is 21% under measured ones, and DD-PBE0's and HISS's are 8 to 9% over."], "members": [{"member": "cell 1, site 137 (InZn3)", "note": "One of its forms is shallow in r²SCAN.", "r²SCAN": 0.82, "HSE06": 1.7, "DD-PBE0": 2.12, "HISS": 2.15, "HSE06, relaxed": 1.73}, {"member": "cell 1, site 149 (In2Zn2)", "note": "Its charges' forms lie 2.5 Å apart. One of its forms is shallow in r²SCAN.", "r²SCAN": 0.84, "HSE06": 1.75, "DD-PBE0": 2.17, "HISS": 2.25, "HSE06, relaxed": 1.77}, {"member": "cell 2, site 109 (InGaZn)", "note": "Its defect led to a lower form of the cell.", "r²SCAN": 0.68, "HSE06": 1.51, "DD-PBE0": 1.92, "HISS": 1.85, "HSE06, relaxed": 1.59}, {"member": "cell 2, site 145 (In3)", "r²SCAN": 1.03, "HSE06": 1.97, "DD-PBE0": 2.39, "HISS": 2.53, "HSE06, relaxed": 1.98}, {"member": "cell 3, site 73 (InGaZn)", "note": "Its defect led to a lower form of the cell.", "r²SCAN": 1.02, "HSE06": 2.03, "DD-PBE0": 2.45, "HISS": 2.59, "HSE06, relaxed": 2.07}, {"member": "cell 3, site 97 (In4)", "note": "Its charges' forms lie 2.4 Å apart.", "r²SCAN": 0.2, "HSE06": 1.09, "DD-PBE0": 1.51, "HISS": 1.53, "HSE06, relaxed": 1.11}, {"member": "cell 4, site 151 (In2Ga)", "r²SCAN": 0.44, "HSE06": 1.32, "DD-PBE0": 1.74, "HISS": 1.76, "HSE06, relaxed": 1.37}, {"member": "cell 4, site 81 (In2Zn2)", "r²SCAN": 1.07, "HSE06": 1.98, "DD-PBE0": 2.39, "HISS": 2.44, "HSE06, relaxed": 2.01}, {"member": "cell 5, site 148 (In2Zn2)", "r²SCAN": 0.67, "HSE06": 1.52, "DD-PBE0": 1.94, "HISS": 1.94, "HSE06, relaxed": 1.55}, {"member": "cell 5, site 76 (Zn4)", "r²SCAN": 0.34, "HSE06": 1.18, "DD-PBE0": 1.6, "HISS": 1.58, "HSE06, relaxed": 1.21}, {"member": "cell 6, site 120 (In2Zn2)", "note": "One of its forms is shallow in r²SCAN.", "r²SCAN": 0.72, "HSE06": 1.64, "DD-PBE0": 2.05, "HISS": 2.03, "HSE06, relaxed": 1.66}, {"member": "cell 6, site 130 (InZn2)", "r²SCAN": 0.62, "HSE06": 1.57, "DD-PBE0": 1.99, "HISS": 2.03, "HSE06, relaxed": 1.6}, {"member": "cell 7, site 101 (In2Zn2)", "r²SCAN": 0.97, "HSE06": 1.9, "DD-PBE0": 2.32, "HISS": 2.41, "HSE06, relaxed": 1.92}, {"member": "cell 7, site 121 (In2Ga)", "r²SCAN": 1.05, "HSE06": 2.05, "DD-PBE0": 2.47, "HISS": 2.59, "HSE06, relaxed": 2.07}], "agreement": {"margin": 0.05, "all methods": {"on_each_member's_sign": {"agree": 14, "disagree": 0}, "on_each_pair's_order": {"agree": 75, "disagree": 1, "too_close_to_tell": 15}}, "HSE06 against r²SCAN": {"on_each_member's_sign": {"agree": 14, "disagree": 0}, "on_each_pair's_order": {"agree": 78, "disagree": 1, "too_close_to_tell": 12}, "mean_difference": 0.91, "mean_absolute_difference_as_percent_of_the_mean_size": 121.7, "mean_absolute_difference_in_changes_between_members_as_percent_of_their_mean_size": 19.7}, "DD-PBE0 against r²SCAN": {"on_each_member's_sign": {"agree": 14, "disagree": 0}, "on_each_pair's_order": {"agree": 78, "disagree": 1, "too_close_to_tell": 12}, "mean_difference": 1.33, "mean_absolute_difference_as_percent_of_the_mean_size": 177.6, "mean_absolute_difference_in_changes_between_members_as_percent_of_their_mean_size": 20.0}, "HISS against r²SCAN": {"on_each_member's_sign": {"agree": 14, "disagree": 0}, "on_each_pair's_order": {"agree": 75, "disagree": 1, "too_close_to_tell": 15}, "mean_difference": 1.37, "mean_absolute_difference_as_percent_of_the_mean_size": 183.5, "mean_absolute_difference_in_changes_between_members_as_percent_of_their_mean_size": 41.7}, "HSE06, relaxed against r²SCAN": {"on_each_member's_sign": {"agree": 14, "disagree": 0}, "on_each_pair's_order": {"agree": 78, "disagree": 0, "too_close_to_tell": 13}, "mean_difference": 0.941, "mean_absolute_difference_as_percent_of_the_mean_size": 125.8, "mean_absolute_difference_in_changes_between_members_as_percent_of_their_mean_size": 17.2}}}, {"quantity": "the level (+1/0) over the valence edge, in eV", "methods_and_checks": ["Plane-wave PAW DFT in our DFT code, in periodic amorphous cells of about 72 metal atoms that a learned potential quenched and r²SCAN relaxed. r²SCAN found the structures, and the hybrids are single points there. DD-PBE0 has 1/ε∞ of exact exchange, and HISS is a double range-separated hybrid. Each site is an O that was chosen at random, apart from its cell's others. \"HSE06, relaxed\" is no single point, but has each structure converged again in HSE06. At each charge DFT relaxed starting structures about the site. Where a first round of those gave a form of the wanted sort, with an even number of electrons, a learned potential proposed more. The lowest form of that sort was taken, which needn't be the lowest in the cell. Where hops were searched, it then settled, step by step, into any lower minimum that it reaches with its charge kept, either over less than 0.2 eV or, if that minimum is no hop away, by a way no higher than its lowest hop. The film wasn't annealed about it. At −1 it's the ion N³⁻ at the chosen O's site, or within 2.5 Å of it. At 0 that N has one hole, and at +1 it's bonded to a neighbouring O, wherever the two then lie. A lone N with two holes, or one that is bonded to several O, wasn't searched. A single hole counts as trapped if two atoms have at least 0.45 of its spin in r²SCAN, by Hirshfeld's moments. r²SCAN tends to spread a hole, and to distort the film too little about it. It may find none where a hybrid would, and the hybrids' single points may bind one too weakly. That, or a missed form, would make the correlation energy U too low. A formation energy has the Fermi level at the same method's conduction edge, counts N from ½N₂ and O from ½O₂ at rest, and has Kumagai and Oba's correction for a charge's images. A level (q/q′) is the Fermi level at which those charges' lowest forms tie. Unless they say otherwise, levels are counted from the same method's conduction edge in the perfect cell, with its atoms at rest, so a positive one is in the band. The valence edge is that cell's highest filled level, and a level under it means that the holes would rather be in the band. Two charges' forms may lie at different places, and what is calculated from both then includes the energy of that move. A site that has no such form, as one that traps nothing, has no value. At 30 sites of ten such defects in three compositions, r²SCAN's search was repeated with up to twice the starts and other random shakes. Of their 55 forms, 51 kept their energy within 0.05 eV. The other four differed by 0.3 to 0.5 eV (20 to 35% of r²SCAN's mean gap), two each way, so a search can miss a lower form. In cells four times as large, relaxed again in r²SCAN at the lower cutoff and with no new search, 55 formation energies moved by 0.13 eV, and 39 levels by 0.12 (root mean squares; both about 9% of that gap). Those of charged added O, of two holes and of two trapped electrons moved by up to 0.5. At the same structures, 16 r²SCAN levels differed in VASP by 0.04 eV, and 47 formation energies by 0.08 (root mean squares; 3 and 6% of that gap). From each method's conduction edge, 27 two-electron levels of added O, and of N, F or Cl in an O's place, lay on average 0.60 eV higher in r²SCAN than in the RPA with G₀W₀'s edge, and 0.42 higher in HSE06 (20 and 14% of G₀W₀'s gap). DD-PBE0's and HISS's differed from the RPA's by 2 and 4% of it (root mean squares). No energy or level of this defect in an amorphous film was compared with a measurement, so those and their trends with composition are unchecked. In crystals, the enthalpies of making Zn₃N₂, GaN and InN from their metals' oxides and N₂, with O₂ given off, were compared with measured ones, at 298 K and with r²SCAN's harmonic modes. HSE06's were 8% too low (0.39 eV for each N; a root mean square), which misses our bar of 0.2 eV, DD-PBE0's 8%, r²SCAN's 6% and HISS's 3%. HSE06's changes between metals were off by 22% of the measured changes, within our bar of 50%. In crystalline ZnO, the (0/−1) level's depth under the conduction edge was compared with a measured optical threshold. HSE06's was 45% too shallow (0.95 eV), which misses our bar of 0.3 eV, r²SCAN's 72%, DD-PBE0's 30% and HISS's 27%, though a threshold can overstate a level's depth. There HSE06 puts most of the neutral form's hole on N, as is observed. The level's change between oxides is unchecked. HSE06's gap of amorphous InGaZnO₄ is 21% under measured ones, and DD-PBE0's and HISS's are 8 to 9% over."], "members": [{"member": "cell 1, site 137 (InZn3)", "r²SCAN": 0.64, "HSE06": 1.73, "DD-PBE0": 2.14, "HISS": 2.09, "HSE06, relaxed": 1.73}, {"member": "cell 1, site 149 (In2Zn2)", "note": "Its charges' forms lie 2.5 Å apart.", "r²SCAN": 0.65, "HSE06": 1.74, "DD-PBE0": 2.16, "HISS": 2.19, "HSE06, relaxed": 1.74}, {"member": "cell 2, site 109 (InGaZn)", "note": "Its defect led to a lower form of the cell.", "r²SCAN": 0.63, "HSE06": 1.64, "DD-PBE0": 2.03, "HISS": 1.77, "HSE06, relaxed": 1.73}, {"member": "cell 2, site 145 (In3)", "r²SCAN": 1.2, "HSE06": 2.27, "DD-PBE0": 2.69, "HISS": 2.75, "HSE06, relaxed": 2.29}, {"member": "cell 3, site 73 (InGaZn)", "note": "Its defect led to a lower form of the cell.", "r²SCAN": 0.97, "HSE06": 2.0, "DD-PBE0": 2.4, "HISS": 2.22, "HSE06, relaxed": 2.05}, {"member": "cell 3, site 97 (In4)", "note": "Its charges' forms lie 2.4 Å apart.", "r²SCAN": 0.39, "HSE06": 1.53, "DD-PBE0": 1.95, "HISS": 1.97, "HSE06, relaxed": 1.53}, {"member": "cell 4, site 151 (In2Ga)", "r²SCAN": 0.12, "HSE06": 1.11, "DD-PBE0": 1.52, "HISS": 1.4, "HSE06, relaxed": 1.17}, {"member": "cell 4, site 81 (In2Zn2)", "r²SCAN": 1.23, "HSE06": 2.25, "DD-PBE0": 2.66, "HISS": 2.56, "HSE06, relaxed": 2.28}, {"member": "cell 5, site 148 (In2Zn2)", "r²SCAN": 0.64, "HSE06": 1.56, "DD-PBE0": 1.97, "HISS": 1.81, "HSE06, relaxed": 1.6}, {"member": "cell 5, site 76 (Zn4)", "r²SCAN": -0.08, "HSE06": 1.02, "DD-PBE0": 1.43, "HISS": 1.36, "HSE06, relaxed": 1.03}, {"member": "cell 6, site 120 (In2Zn2)", "r²SCAN": -0.02, "HSE06": 1.02, "DD-PBE0": 1.41, "HISS": 1.19, "HSE06, relaxed": 1.07}, {"member": "cell 6, site 130 (InZn2)", "r²SCAN": 0.4, "HSE06": 1.44, "DD-PBE0": 1.84, "HISS": 1.68, "HSE06, relaxed": 1.47}, {"member": "cell 7, site 101 (In2Zn2)", "r²SCAN": 1.0, "HSE06": 2.09, "DD-PBE0": 2.5, "HISS": 2.47, "HSE06, relaxed": 2.1}, {"member": "cell 7, site 121 (In2Ga)", "r²SCAN": 0.97, "HSE06": 2.11, "DD-PBE0": 2.51, "HISS": 2.51, "HSE06, relaxed": 2.15}], "agreement": {"margin": 0.05, "all methods": {"on_each_member's_sign": {"agree": 12, "disagree": 1, "too_close_to_tell": 1}, "on_each_pair's_order": {"agree": 74, "disagree": 3, "too_close_to_tell": 14}}, "HSE06 against r²SCAN": {"on_each_member's_sign": {"agree": 12, "disagree": 1, "too_close_to_tell": 1}, "on_each_pair's_order": {"agree": 78, "disagree": 0, "too_close_to_tell": 13}, "mean_difference": 1.05, "mean_absolute_difference_as_percent_of_the_mean_size": 165.2, "mean_absolute_difference_in_changes_between_members_as_percent_of_their_mean_size": 13.9}, "DD-PBE0 against r²SCAN": {"on_each_member's_sign": {"agree": 12, "disagree": 1, "too_close_to_tell": 1}, "on_each_pair's_order": {"agree": 78, "disagree": 0, "too_close_to_tell": 13}, "mean_difference": 1.46, "mean_absolute_difference_as_percent_of_the_mean_size": 229.0, "mean_absolute_difference_in_changes_between_members_as_percent_of_their_mean_size": 14.8}, "HISS against r²SCAN": {"on_each_member's_sign": {"agree": 12, "disagree": 1, "too_close_to_tell": 1}, "on_each_pair's_order": {"agree": 74, "disagree": 3, "too_close_to_tell": 14}, "mean_difference": 1.37, "mean_absolute_difference_as_percent_of_the_mean_size": 215.1, "mean_absolute_difference_in_changes_between_members_as_percent_of_their_mean_size": 36.3}, "HSE06, relaxed against r²SCAN": {"on_each_member's_sign": {"agree": 12, "disagree": 1, "too_close_to_tell": 1}, "on_each_pair's_order": {"agree": 79, "disagree": 0, "too_close_to_tell": 12}, "mean_difference": 1.09, "mean_absolute_difference_as_percent_of_the_mean_size": 170.0, "mean_absolute_difference_in_changes_between_members_as_percent_of_their_mean_size": 10.4}}}, {"quantity": "the level (0/−1) over the valence edge, in eV", "methods_and_checks": ["Plane-wave PAW DFT in our DFT code, in periodic amorphous cells of about 72 metal atoms that a learned potential quenched and r²SCAN relaxed. r²SCAN found the structures, and the hybrids are single points there. DD-PBE0 has 1/ε∞ of exact exchange, and HISS is a double range-separated hybrid. Each site is an O that was chosen at random, apart from its cell's others. \"HSE06, relaxed\" is no single point, but has each structure converged again in HSE06. At each charge DFT relaxed starting structures about the site. Where a first round of those gave a form of the wanted sort, with an even number of electrons, a learned potential proposed more. The lowest form of that sort was taken, which needn't be the lowest in the cell. Where hops were searched, it then settled, step by step, into any lower minimum that it reaches with its charge kept, either over less than 0.2 eV or, if that minimum is no hop away, by a way no higher than its lowest hop. The film wasn't annealed about it. At −1 it's the ion N³⁻ at the chosen O's site, or within 2.5 Å of it. At 0 that N has one hole, and at +1 it's bonded to a neighbouring O, wherever the two then lie. A lone N with two holes, or one that is bonded to several O, wasn't searched. A single hole counts as trapped if two atoms have at least 0.45 of its spin in r²SCAN, by Hirshfeld's moments. r²SCAN tends to spread a hole, and to distort the film too little about it. It may find none where a hybrid would, and the hybrids' single points may bind one too weakly. That, or a missed form, would make the correlation energy U too low. A formation energy has the Fermi level at the same method's conduction edge, counts N from ½N₂ and O from ½O₂ at rest, and has Kumagai and Oba's correction for a charge's images. A level (q/q′) is the Fermi level at which those charges' lowest forms tie. Unless they say otherwise, levels are counted from the same method's conduction edge in the perfect cell, with its atoms at rest, so a positive one is in the band. The valence edge is that cell's highest filled level, and a level under it means that the holes would rather be in the band. Two charges' forms may lie at different places, and what is calculated from both then includes the energy of that move. A site that has no such form, as one that traps nothing, has no value. At 30 sites of ten such defects in three compositions, r²SCAN's search was repeated with up to twice the starts and other random shakes. Of their 55 forms, 51 kept their energy within 0.05 eV. The other four differed by 0.3 to 0.5 eV (20 to 35% of r²SCAN's mean gap), two each way, so a search can miss a lower form. In cells four times as large, relaxed again in r²SCAN at the lower cutoff and with no new search, 55 formation energies moved by 0.13 eV, and 39 levels by 0.12 (root mean squares; both about 9% of that gap). Those of charged added O, of two holes and of two trapped electrons moved by up to 0.5. At the same structures, 16 r²SCAN levels differed in VASP by 0.04 eV, and 47 formation energies by 0.08 (root mean squares; 3 and 6% of that gap). From each method's conduction edge, 27 two-electron levels of added O, and of N, F or Cl in an O's place, lay on average 0.60 eV higher in r²SCAN than in the RPA with G₀W₀'s edge, and 0.42 higher in HSE06 (20 and 14% of G₀W₀'s gap). DD-PBE0's and HISS's differed from the RPA's by 2 and 4% of it (root mean squares). No energy or level of this defect in an amorphous film was compared with a measurement, so those and their trends with composition are unchecked. In crystals, the enthalpies of making Zn₃N₂, GaN and InN from their metals' oxides and N₂, with O₂ given off, were compared with measured ones, at 298 K and with r²SCAN's harmonic modes. HSE06's were 8% too low (0.39 eV for each N; a root mean square), which misses our bar of 0.2 eV, DD-PBE0's 8%, r²SCAN's 6% and HISS's 3%. HSE06's changes between metals were off by 22% of the measured changes, within our bar of 50%. In crystalline ZnO, the (0/−1) level's depth under the conduction edge was compared with a measured optical threshold. HSE06's was 45% too shallow (0.95 eV), which misses our bar of 0.3 eV, r²SCAN's 72%, DD-PBE0's 30% and HISS's 27%, though a threshold can overstate a level's depth. There HSE06 puts most of the neutral form's hole on N, as is observed. The level's change between oxides is unchecked. HSE06's gap of amorphous InGaZnO₄ is 21% under measured ones, and DD-PBE0's and HISS's are 8 to 9% over."], "members": [{"member": "cell 1, site 137 (InZn3)", "note": "One of its forms is shallow in r²SCAN.", "r²SCAN": 1.0, "HSE06": 1.68, "DD-PBE0": 2.11, "HISS": 2.2, "HSE06, relaxed": 1.74}, {"member": "cell 1, site 149 (In2Zn2)", "note": "One of its forms is shallow in r²SCAN.", "r²SCAN": 1.03, "HSE06": 1.76, "DD-PBE0": 2.18, "HISS": 2.31, "HSE06, relaxed": 1.8}, {"member": "cell 2, site 109 (InGaZn)", "note": "Its defect led to a lower form of the cell.", "r²SCAN": 0.73, "HSE06": 1.38, "DD-PBE0": 1.81, "HISS": 1.94, "HSE06, relaxed": 1.45}, {"member": "cell 2, site 145 (In3)", "r²SCAN": 0.87, "HSE06": 1.66, "DD-PBE0": 2.09, "HISS": 2.32, "HSE06, relaxed": 1.67}, {"member": "cell 3, site 73 (InGaZn)", "note": "Its defect led to a lower form of the cell.", "r²SCAN": 1.08, "HSE06": 2.07, "DD-PBE0": 2.51, "HISS": 2.95, "HSE06, relaxed": 2.09}, {"member": "cell 3, site 97 (In4)", "r²SCAN": 0.0, "HSE06": 0.65, "DD-PBE0": 1.06, "HISS": 1.08, "HSE06, relaxed": 0.7}, {"member": "cell 4, site 151 (In2Ga)", "r²SCAN": 0.76, "HSE06": 1.53, "DD-PBE0": 1.96, "HISS": 2.11, "HSE06, relaxed": 1.56}, {"member": "cell 4, site 81 (In2Zn2)", "r²SCAN": 0.92, "HSE06": 1.71, "DD-PBE0": 2.13, "HISS": 2.31, "HSE06, relaxed": 1.74}, {"member": "cell 5, site 148 (In2Zn2)", "r²SCAN": 0.7, "HSE06": 1.48, "DD-PBE0": 1.91, "HISS": 2.07, "HSE06, relaxed": 1.5}, {"member": "cell 5, site 76 (Zn4)", "r²SCAN": 0.75, "HSE06": 1.34, "DD-PBE0": 1.76, "HISS": 1.8, "HSE06, relaxed": 1.39}, {"member": "cell 6, site 120 (In2Zn2)", "note": "One of its forms is shallow in r²SCAN.", "r²SCAN": 1.45, "HSE06": 2.26, "DD-PBE0": 2.7, "HISS": 2.88, "HSE06, relaxed": 2.26}, {"member": "cell 6, site 130 (InZn2)", "r²SCAN": 0.85, "HSE06": 1.7, "DD-PBE0": 2.13, "HISS": 2.38, "HSE06, relaxed": 1.73}, {"member": "cell 7, site 101 (In2Zn2)", "r²SCAN": 0.94, "HSE06": 1.71, "DD-PBE0": 2.14, "HISS": 2.35, "HSE06, relaxed": 1.74}, {"member": "cell 7, site 121 (In2Ga)", "r²SCAN": 1.14, "HSE06": 1.98, "DD-PBE0": 2.42, "HISS": 2.68, "HSE06, relaxed": 1.99}], "agreement": {"margin": 0.05, "all methods": {"on_each_member's_sign": {"agree": 13, "disagree": 0, "too_close_to_tell": 1}, "on_each_pair's_order": {"agree": 67, "disagree": 8, "too_close_to_tell": 16}}, "HSE06 against r²SCAN": {"on_each_member's_sign": {"agree": 13, "disagree": 0, "too_close_to_tell": 1}, "on_each_pair's_order": {"agree": 70, "disagree": 1, "too_close_to_tell": 20}, "mean_difference": 0.764, "mean_absolute_difference_as_percent_of_the_mean_size": 87.5, "mean_absolute_difference_in_changes_between_members_as_percent_of_their_mean_size": 34.3}, "DD-PBE0 against r²SCAN": {"on_each_member's_sign": {"agree": 13, "disagree": 0, "too_close_to_tell": 1}, "on_each_pair's_order": {"agree": 69, "disagree": 1, "too_close_to_tell": 21}, "mean_difference": 1.19, "mean_absolute_difference_as_percent_of_the_mean_size": 136.6, "mean_absolute_difference_in_changes_between_members_as_percent_of_their_mean_size": 36.4}, "HISS against r²SCAN": {"on_each_member's_sign": {"agree": 13, "disagree": 0, "too_close_to_tell": 1}, "on_each_pair's_order": {"agree": 67, "disagree": 8, "too_close_to_tell": 16}, "mean_difference": 1.37, "mean_absolute_difference_as_percent_of_the_mean_size": 156.8, "mean_absolute_difference_in_changes_between_members_as_percent_of_their_mean_size": 70.3}, "HSE06, relaxed against r²SCAN": {"on_each_member's_sign": {"agree": 13, "disagree": 0, "too_close_to_tell": 1}, "on_each_pair's_order": {"agree": 75, "disagree": 1, "too_close_to_tell": 15}, "mean_difference": 0.796, "mean_absolute_difference_as_percent_of_the_mean_size": 91.2, "mean_absolute_difference_in_changes_between_members_as_percent_of_their_mean_size": 28.8}}}, {"quantity": "the correlation energy U, which is the second electron's level less the first's, in eV", "methods_and_checks": ["Plane-wave PAW DFT in our DFT code, in periodic amorphous cells of about 72 metal atoms that a learned potential quenched and r²SCAN relaxed. r²SCAN found the structures, and the hybrids are single points there. DD-PBE0 has 1/ε∞ of exact exchange, and HISS is a double range-separated hybrid. Each site is an O that was chosen at random, apart from its cell's others. \"HSE06, relaxed\" is no single point, but has each structure converged again in HSE06. At each charge DFT relaxed starting structures about the site. Where a first round of those gave a form of the wanted sort, with an even number of electrons, a learned potential proposed more. The lowest form of that sort was taken, which needn't be the lowest in the cell. Where hops were searched, it then settled, step by step, into any lower minimum that it reaches with its charge kept, either over less than 0.2 eV or, if that minimum is no hop away, by a way no higher than its lowest hop. The film wasn't annealed about it. At −1 it's the ion N³⁻ at the chosen O's site, or within 2.5 Å of it. At 0 that N has one hole, and at +1 it's bonded to a neighbouring O, wherever the two then lie. A lone N with two holes, or one that is bonded to several O, wasn't searched. A single hole counts as trapped if two atoms have at least 0.45 of its spin in r²SCAN, by Hirshfeld's moments. r²SCAN tends to spread a hole, and to distort the film too little about it. It may find none where a hybrid would, and the hybrids' single points may bind one too weakly. That, or a missed form, would make the correlation energy U too low. A formation energy has the Fermi level at the same method's conduction edge, counts N from ½N₂ and O from ½O₂ at rest, and has Kumagai and Oba's correction for a charge's images. A level (q/q′) is the Fermi level at which those charges' lowest forms tie. Unless they say otherwise, levels are counted from the same method's conduction edge in the perfect cell, with its atoms at rest, so a positive one is in the band. The valence edge is that cell's highest filled level, and a level under it means that the holes would rather be in the band. Two charges' forms may lie at different places, and what is calculated from both then includes the energy of that move. A site that has no such form, as one that traps nothing, has no value. At 30 sites of ten such defects in three compositions, r²SCAN's search was repeated with up to twice the starts and other random shakes. Of their 55 forms, 51 kept their energy within 0.05 eV. The other four differed by 0.3 to 0.5 eV (20 to 35% of r²SCAN's mean gap), two each way, so a search can miss a lower form. In cells four times as large, relaxed again in r²SCAN at the lower cutoff and with no new search, 55 formation energies moved by 0.13 eV, and 39 levels by 0.12 (root mean squares; both about 9% of that gap). Those of charged added O, of two holes and of two trapped electrons moved by up to 0.5. At the same structures, 16 r²SCAN levels differed in VASP by 0.04 eV, and 47 formation energies by 0.08 (root mean squares; 3 and 6% of that gap). From each method's conduction edge, 27 two-electron levels of added O, and of N, F or Cl in an O's place, lay on average 0.60 eV higher in r²SCAN than in the RPA with G₀W₀'s edge, and 0.42 higher in HSE06 (20 and 14% of G₀W₀'s gap). DD-PBE0's and HISS's differed from the RPA's by 2 and 4% of it (root mean squares). No energy or level of this defect in an amorphous film was compared with a measurement, so those and their trends with composition are unchecked. In crystals, the enthalpies of making Zn₃N₂, GaN and InN from their metals' oxides and N₂, with O₂ given off, were compared with measured ones, at 298 K and with r²SCAN's harmonic modes. HSE06's were 8% too low (0.39 eV for each N; a root mean square), which misses our bar of 0.2 eV, DD-PBE0's 8%, r²SCAN's 6% and HISS's 3%. HSE06's changes between metals were off by 22% of the measured changes, within our bar of 50%. In crystalline ZnO, the (0/−1) level's depth under the conduction edge was compared with a measured optical threshold. HSE06's was 45% too shallow (0.95 eV), which misses our bar of 0.3 eV, r²SCAN's 72%, DD-PBE0's 30% and HISS's 27%, though a threshold can overstate a level's depth. There HSE06 puts most of the neutral form's hole on N, as is observed. The level's change between oxides is unchecked. HSE06's gap of amorphous InGaZnO₄ is 21% under measured ones, and DD-PBE0's and HISS's are 8 to 9% over."], "members": [{"member": "cell 1, site 137 (InZn3)", "note": "One of its forms is shallow in r²SCAN.", "r²SCAN": 0.36, "HSE06": -0.05, "DD-PBE0": -0.03, "HISS": 0.11, "HSE06, relaxed": 0.0}, {"member": "cell 1, site 149 (In2Zn2)", "note": "Its charges' forms lie up to 2.5 Å apart. One of its forms is shallow in r²SCAN.", "r²SCAN": 0.38, "HSE06": 0.02, "DD-PBE0": 0.02, "HISS": 0.12, "HSE06, relaxed": 0.06}, {"member": "cell 2, site 109 (InGaZn)", "note": "Its defect led to a lower form of the cell.", "r²SCAN": 0.1, "HSE06": -0.25, "DD-PBE0": -0.22, "HISS": 0.17, "HSE06, relaxed": -0.28}, {"member": "cell 2, site 145 (In3)", "r²SCAN": -0.33, "HSE06": -0.61, "DD-PBE0": -0.6, "HISS": -0.44, "HSE06, relaxed": -0.62}, {"member": "cell 3, site 73 (InGaZn)", "note": "Its defect led to a lower form of the cell.", "r²SCAN": 0.11, "HSE06": 0.07, "DD-PBE0": 0.11, "HISS": 0.74, "HSE06, relaxed": 0.04}, {"member": "cell 3, site 97 (In4)", "note": "Its charges' forms lie up to 2.4 Å apart.", "r²SCAN": -0.4, "HSE06": -0.88, "DD-PBE0": -0.89, "HISS": -0.89, "HSE06, relaxed": -0.83}, {"member": "cell 4, site 151 (In2Ga)", "r²SCAN": 0.64, "HSE06": 0.42, "DD-PBE0": 0.44, "HISS": 0.71, "HSE06, relaxed": 0.38}, {"member": "cell 4, site 81 (In2Zn2)", "r²SCAN": -0.32, "HSE06": -0.54, "DD-PBE0": -0.52, "HISS": -0.25, "HSE06, relaxed": -0.54}, {"member": "cell 5, site 148 (In2Zn2)", "r²SCAN": 0.06, "HSE06": -0.08, "DD-PBE0": -0.06, "HISS": 0.26, "HSE06, relaxed": -0.1}, {"member": "cell 5, site 76 (Zn4)", "r²SCAN": 0.83, "HSE06": 0.32, "DD-PBE0": 0.33, "HISS": 0.43, "HSE06, relaxed": 0.35}, {"member": "cell 6, site 120 (In2Zn2)", "note": "One of its forms is shallow in r²SCAN.", "r²SCAN": 1.46, "HSE06": 1.24, "DD-PBE0": 1.28, "HISS": 1.69, "HSE06, relaxed": 1.19}, {"member": "cell 6, site 130 (InZn2)", "r²SCAN": 0.45, "HSE06": 0.26, "DD-PBE0": 0.29, "HISS": 0.71, "HSE06, relaxed": 0.26}, {"member": "cell 7, site 101 (In2Zn2)", "r²SCAN": -0.06, "HSE06": -0.38, "DD-PBE0": -0.36, "HISS": -0.12, "HSE06, relaxed": -0.36}, {"member": "cell 7, site 121 (In2Ga)", "r²SCAN": 0.17, "HSE06": -0.13, "DD-PBE0": -0.09, "HISS": 0.17, "HSE06, relaxed": -0.16}], "agreement": {"margin": 0.05, "all methods": {"on_each_member's_sign": {"agree": 8, "disagree": 3, "too_close_to_tell": 3}, "on_each_pair's_order": {"agree": 69, "disagree": 11, "too_close_to_tell": 11}}, "HSE06 against r²SCAN": {"on_each_member's_sign": {"agree": 9, "disagree": 3, "too_close_to_tell": 2}, "on_each_pair's_order": {"agree": 80, "disagree": 3, "too_close_to_tell": 8}, "mean_difference": -0.289, "mean_absolute_difference_as_percent_of_the_mean_size": 71.3, "mean_absolute_difference_in_changes_between_members_as_percent_of_their_mean_size": 26.7}, "DD-PBE0 against r²SCAN": {"on_each_member's_sign": {"agree": 9, "disagree": 3, "too_close_to_tell": 2}, "on_each_pair's_order": {"agree": 79, "disagree": 4, "too_close_to_tell": 8}, "mean_difference": -0.268, "mean_absolute_difference_as_percent_of_the_mean_size": 66.1, "mean_absolute_difference_in_changes_between_members_as_percent_of_their_mean_size": 28.7}, "HISS against r²SCAN": {"on_each_member's_sign": {"agree": 14, "disagree": 0}, "on_each_pair's_order": {"agree": 69, "disagree": 11, "too_close_to_tell": 11}, "mean_difference": -0.00286, "mean_absolute_difference_as_percent_of_the_mean_size": 54.7, "mean_absolute_difference_in_changes_between_members_as_percent_of_their_mean_size": 59.6}, "HSE06, relaxed against r²SCAN": {"on_each_member's_sign": {"agree": 9, "disagree": 3, "too_close_to_tell": 2}, "on_each_pair's_order": {"agree": 81, "disagree": 2, "too_close_to_tell": 8}, "mean_difference": -0.29, "mean_absolute_difference_as_percent_of_the_mean_size": 71.6, "mean_absolute_difference_in_changes_between_members_as_percent_of_their_mean_size": 22.3}}}, {"quantity": "the formation energy at charge +1, in eV", "methods_and_checks": ["Plane-wave PAW DFT in our DFT code, in periodic amorphous cells of about 72 metal atoms that a learned potential quenched and r²SCAN relaxed. r²SCAN found the structures, and the hybrids are single points there. DD-PBE0 has 1/ε∞ of exact exchange, and HISS is a double range-separated hybrid. Each site is an O that was chosen at random, apart from its cell's others. \"HSE06, relaxed\" is no single point, but has each structure converged again in HSE06. At each charge DFT relaxed starting structures about the site. Where a first round of those gave a form of the wanted sort, with an even number of electrons, a learned potential proposed more. The lowest form of that sort was taken, which needn't be the lowest in the cell. Where hops were searched, it then settled, step by step, into any lower minimum that it reaches with its charge kept, either over less than 0.2 eV or, if that minimum is no hop away, by a way no higher than its lowest hop. The film wasn't annealed about it. At −1 it's the ion N³⁻ at the chosen O's site, or within 2.5 Å of it. At 0 that N has one hole, and at +1 it's bonded to a neighbouring O, wherever the two then lie. A lone N with two holes, or one that is bonded to several O, wasn't searched. A single hole counts as trapped if two atoms have at least 0.45 of its spin in r²SCAN, by Hirshfeld's moments. r²SCAN tends to spread a hole, and to distort the film too little about it. It may find none where a hybrid would, and the hybrids' single points may bind one too weakly. That, or a missed form, would make the correlation energy U too low. A formation energy has the Fermi level at the same method's conduction edge, counts N from ½N₂ and O from ½O₂ at rest, and has Kumagai and Oba's correction for a charge's images. A level (q/q′) is the Fermi level at which those charges' lowest forms tie. Unless they say otherwise, levels are counted from the same method's conduction edge in the perfect cell, with its atoms at rest, so a positive one is in the band. The valence edge is that cell's highest filled level, and a level under it means that the holes would rather be in the band. Two charges' forms may lie at different places, and what is calculated from both then includes the energy of that move. A site that has no such form, as one that traps nothing, has no value. At 30 sites of ten such defects in three compositions, r²SCAN's search was repeated with up to twice the starts and other random shakes. Of their 55 forms, 51 kept their energy within 0.05 eV. The other four differed by 0.3 to 0.5 eV (20 to 35% of r²SCAN's mean gap), two each way, so a search can miss a lower form. In cells four times as large, relaxed again in r²SCAN at the lower cutoff and with no new search, 55 formation energies moved by 0.13 eV, and 39 levels by 0.12 (root mean squares; both about 9% of that gap). Those of charged added O, of two holes and of two trapped electrons moved by up to 0.5. At the same structures, 16 r²SCAN levels differed in VASP by 0.04 eV, and 47 formation energies by 0.08 (root mean squares; 3 and 6% of that gap). From each method's conduction edge, 27 two-electron levels of added O, and of N, F or Cl in an O's place, lay on average 0.60 eV higher in r²SCAN than in the RPA with G₀W₀'s edge, and 0.42 higher in HSE06 (20 and 14% of G₀W₀'s gap). DD-PBE0's and HISS's differed from the RPA's by 2 and 4% of it (root mean squares). No energy or level of this defect in an amorphous film was compared with a measurement, so those and their trends with composition are unchecked. In crystals, the enthalpies of making Zn₃N₂, GaN and InN from their metals' oxides and N₂, with O₂ given off, were compared with measured ones, at 298 K and with r²SCAN's harmonic modes. HSE06's were 8% too low (0.39 eV for each N; a root mean square), which misses our bar of 0.2 eV, DD-PBE0's 8%, r²SCAN's 6% and HISS's 3%. HSE06's changes between metals were off by 22% of the measured changes, within our bar of 50%. In crystalline ZnO, the (0/−1) level's depth under the conduction edge was compared with a measured optical threshold. HSE06's was 45% too shallow (0.95 eV), which misses our bar of 0.3 eV, r²SCAN's 72%, DD-PBE0's 30% and HISS's 27%, though a threshold can overstate a level's depth. There HSE06 puts most of the neutral form's hole on N, as is observed. The level's change between oxides is unchecked. HSE06's gap of amorphous InGaZnO₄ is 21% under measured ones, and DD-PBE0's and HISS's are 8 to 9% over."], "members": [{"member": "cell 1, site 137 (InZn3)", "r²SCAN": 5.17, "HSE06": 5.35, "DD-PBE0": 5.69, "HISS": 6.06, "HSE06, relaxed": 5.39}, {"member": "cell 1, site 149 (In2Zn2)", "r²SCAN": 4.91, "HSE06": 5.07, "DD-PBE0": 5.42, "HISS": 5.73, "HSE06, relaxed": 5.13}, {"member": "cell 2, site 109 (InGaZn)", "note": "Its defect led to a lower form of the cell.", "r²SCAN": 4.58, "HSE06": 4.84, "DD-PBE0": 5.19, "HISS": 5.67, "HSE06, relaxed": 4.83}, {"member": "cell 2, site 145 (In3)", "r²SCAN": 4.69, "HSE06": 4.8, "DD-PBE0": 5.14, "HISS": 5.37, "HSE06, relaxed": 4.84}, {"member": "cell 3, site 73 (InGaZn)", "note": "Its defect led to a lower form of the cell.", "r²SCAN": 4.44, "HSE06": 4.38, "DD-PBE0": 4.72, "HISS": 4.88, "HSE06, relaxed": 4.4}, {"member": "cell 3, site 97 (In4)", "r²SCAN": 5.25, "HSE06": 5.38, "DD-PBE0": 5.73, "HISS": 6.05, "HSE06, relaxed": 5.39}, {"member": "cell 4, site 151 (In2Ga)", "r²SCAN": 5.6, "HSE06": 5.75, "DD-PBE0": 6.09, "HISS": 6.41, "HSE06, relaxed": 5.75}, {"member": "cell 4, site 81 (In2Zn2)", "r²SCAN": 4.47, "HSE06": 4.65, "DD-PBE0": 5.0, "HISS": 5.35, "HSE06, relaxed": 4.65}, {"member": "cell 5, site 148 (In2Zn2)", "r²SCAN": 4.99, "HSE06": 5.19, "DD-PBE0": 5.54, "HISS": 5.87, "HSE06, relaxed": 5.2}, {"member": "cell 5, site 76 (Zn4)", "r²SCAN": 5.95, "HSE06": 6.19, "DD-PBE0": 6.54, "HISS": 6.91, "HSE06, relaxed": 6.19}, {"member": "cell 6, site 120 (In2Zn2)", "r²SCAN": 5.43, "HSE06": 5.57, "DD-PBE0": 5.93, "HISS": 6.36, "HSE06, relaxed": 5.59}, {"member": "cell 6, site 130 (InZn2)", "r²SCAN": 5.21, "HSE06": 5.35, "DD-PBE0": 5.7, "HISS": 6.04, "HSE06, relaxed": 5.39}, {"member": "cell 7, site 101 (In2Zn2)", "r²SCAN": 4.91, "HSE06": 5.01, "DD-PBE0": 5.35, "HISS": 5.65, "HSE06, relaxed": 5.03}, {"member": "cell 7, site 121 (In2Ga)", "r²SCAN": 4.55, "HSE06": 4.54, "DD-PBE0": 4.89, "HISS": 5.09, "HSE06, relaxed": 4.55}], "agreement": {"margin": 0.05, "all methods": {"on_each_member's_sign": {"agree": 14, "disagree": 0}, "on_each_pair's_order": {"agree": 80, "disagree": 2, "too_close_to_tell": 9}}, "HSE06 against r²SCAN": {"on_each_member's_sign": {"agree": 14, "disagree": 0}, "on_each_pair's_order": {"agree": 83, "disagree": 1, "too_close_to_tell": 7}, "mean_difference": 0.137, "mean_absolute_difference_as_percent_of_the_mean_size": 2.9, "mean_absolute_difference_in_changes_between_members_as_percent_of_their_mean_size": 17.9}, "DD-PBE0 against r²SCAN": {"on_each_member's_sign": {"agree": 14, "disagree": 0}, "on_each_pair's_order": {"agree": 83, "disagree": 1, "too_close_to_tell": 7}, "mean_difference": 0.484, "mean_absolute_difference_as_percent_of_the_mean_size": 9.7, "mean_absolute_difference_in_changes_between_members_as_percent_of_their_mean_size": 18.4}, "HISS against r²SCAN": {"on_each_member's_sign": {"agree": 14, "disagree": 0}, "on_each_pair's_order": {"agree": 80, "disagree": 2, "too_close_to_tell": 9}, "mean_difference": 0.806, "mean_absolute_difference_as_percent_of_the_mean_size": 16.1, "mean_absolute_difference_in_changes_between_members_as_percent_of_their_mean_size": 35.3}, "HSE06, relaxed against r²SCAN": {"on_each_member's_sign": {"agree": 14, "disagree": 0}, "on_each_pair's_order": {"agree": 83, "disagree": 1, "too_close_to_tell": 7}, "mean_difference": 0.156, "mean_absolute_difference_as_percent_of_the_mean_size": 3.2, "mean_absolute_difference_in_changes_between_members_as_percent_of_their_mean_size": 17.2}}}, {"quantity": "the formation energy at charge 0, in eV", "methods_and_checks": ["Plane-wave PAW DFT in our DFT code, in periodic amorphous cells of about 72 metal atoms that a learned potential quenched and r²SCAN relaxed. r²SCAN found the structures, and the hybrids are single points there. DD-PBE0 has 1/ε∞ of exact exchange, and HISS is a double range-separated hybrid. Each site is an O that was chosen at random, apart from its cell's others. \"HSE06, relaxed\" is no single point, but has each structure converged again in HSE06. At each charge DFT relaxed starting structures about the site. Where a first round of those gave a form of the wanted sort, with an even number of electrons, a learned potential proposed more. The lowest form of that sort was taken, which needn't be the lowest in the cell. Where hops were searched, it then settled, step by step, into any lower minimum that it reaches with its charge kept, either over less than 0.2 eV or, if that minimum is no hop away, by a way no higher than its lowest hop. The film wasn't annealed about it. At −1 it's the ion N³⁻ at the chosen O's site, or within 2.5 Å of it. At 0 that N has one hole, and at +1 it's bonded to a neighbouring O, wherever the two then lie. A lone N with two holes, or one that is bonded to several O, wasn't searched. A single hole counts as trapped if two atoms have at least 0.45 of its spin in r²SCAN, by Hirshfeld's moments. r²SCAN tends to spread a hole, and to distort the film too little about it. It may find none where a hybrid would, and the hybrids' single points may bind one too weakly. That, or a missed form, would make the correlation energy U too low. A formation energy has the Fermi level at the same method's conduction edge, counts N from ½N₂ and O from ½O₂ at rest, and has Kumagai and Oba's correction for a charge's images. A level (q/q′) is the Fermi level at which those charges' lowest forms tie. Unless they say otherwise, levels are counted from the same method's conduction edge in the perfect cell, with its atoms at rest, so a positive one is in the band. The valence edge is that cell's highest filled level, and a level under it means that the holes would rather be in the band. Two charges' forms may lie at different places, and what is calculated from both then includes the energy of that move. A site that has no such form, as one that traps nothing, has no value. At 30 sites of ten such defects in three compositions, r²SCAN's search was repeated with up to twice the starts and other random shakes. Of their 55 forms, 51 kept their energy within 0.05 eV. The other four differed by 0.3 to 0.5 eV (20 to 35% of r²SCAN's mean gap), two each way, so a search can miss a lower form. In cells four times as large, relaxed again in r²SCAN at the lower cutoff and with no new search, 55 formation energies moved by 0.13 eV, and 39 levels by 0.12 (root mean squares; both about 9% of that gap). Those of charged added O, of two holes and of two trapped electrons moved by up to 0.5. At the same structures, 16 r²SCAN levels differed in VASP by 0.04 eV, and 47 formation energies by 0.08 (root mean squares; 3 and 6% of that gap). From each method's conduction edge, 27 two-electron levels of added O, and of N, F or Cl in an O's place, lay on average 0.60 eV higher in r²SCAN than in the RPA with G₀W₀'s edge, and 0.42 higher in HSE06 (20 and 14% of G₀W₀'s gap). DD-PBE0's and HISS's differed from the RPA's by 2 and 4% of it (root mean squares). No energy or level of this defect in an amorphous film was compared with a measurement, so those and their trends with composition are unchecked. In crystals, the enthalpies of making Zn₃N₂, GaN and InN from their metals' oxides and N₂, with O₂ given off, were compared with measured ones, at 298 K and with r²SCAN's harmonic modes. HSE06's were 8% too low (0.39 eV for each N; a root mean square), which misses our bar of 0.2 eV, DD-PBE0's 8%, r²SCAN's 6% and HISS's 3%. HSE06's changes between metals were off by 22% of the measured changes, within our bar of 50%. In crystalline ZnO, the (0/−1) level's depth under the conduction edge was compared with a measured optical threshold. HSE06's was 45% too shallow (0.95 eV), which misses our bar of 0.3 eV, r²SCAN's 72%, DD-PBE0's 30% and HISS's 27%, though a threshold can overstate a level's depth. There HSE06 puts most of the neutral form's hole on N, as is observed. The level's change between oxides is unchecked. HSE06's gap of amorphous InGaZnO₄ is 21% under measured ones, and DD-PBE0's and HISS's are 8 to 9% over."], "members": [{"member": "cell 1, site 137 (InZn3)", "r²SCAN": 4.79, "HSE06": 4.97, "DD-PBE0": 4.98, "HISS": 5.13, "HSE06, relaxed": 4.95}, {"member": "cell 1, site 149 (In2Zn2)", "r²SCAN": 4.54, "HSE06": 4.71, "DD-PBE0": 4.73, "HISS": 4.91, "HSE06, relaxed": 4.7}, {"member": "cell 2, site 109 (InGaZn)", "note": "Its defect led to a lower form of the cell.", "r²SCAN": 4.33, "HSE06": 4.5, "DD-PBE0": 4.51, "HISS": 4.58, "HSE06, relaxed": 4.49}, {"member": "cell 2, site 145 (In3)", "r²SCAN": 4.79, "HSE06": 4.89, "DD-PBE0": 4.9, "HISS": 5.05, "HSE06, relaxed": 4.9}, {"member": "cell 3, site 73 (InGaZn)", "note": "Its own metals are GaZn2. Its defect led to a lower form of the cell.", "r²SCAN": 4.47, "HSE06": 4.35, "DD-PBE0": 4.35, "HISS": 4.18, "HSE06, relaxed": 4.35}, {"member": "cell 3, site 97 (In4)", "r²SCAN": 4.67, "HSE06": 4.83, "DD-PBE0": 4.86, "HISS": 5.07, "HSE06, relaxed": 4.79}, {"member": "cell 4, site 151 (In2Ga)", "r²SCAN": 4.59, "HSE06": 4.64, "DD-PBE0": 4.65, "HISS": 4.7, "HSE06, relaxed": 4.64}, {"member": "cell 4, site 81 (In2Zn2)", "note": "Its own metals are In2Zn3.", "r²SCAN": 4.58, "HSE06": 4.67, "DD-PBE0": 4.68, "HISS": 4.79, "HSE06, relaxed": 4.65}, {"member": "cell 5, site 148 (In2Zn2)", "note": "Its own metals are In2Zn.", "r²SCAN": 4.52, "HSE06": 4.59, "DD-PBE0": 4.59, "HISS": 4.65, "HSE06, relaxed": 4.58}, {"member": "cell 5, site 76 (Zn4)", "r²SCAN": 4.76, "HSE06": 5.05, "DD-PBE0": 5.07, "HISS": 5.24, "HSE06, relaxed": 5.01}, {"member": "cell 6, site 120 (In2Zn2)", "r²SCAN": 4.31, "HSE06": 4.37, "DD-PBE0": 4.37, "HISS": 4.45, "HSE06, relaxed": 4.37}, {"member": "cell 6, site 130 (InZn2)", "r²SCAN": 4.5, "HSE06": 4.58, "DD-PBE0": 4.58, "HISS": 4.62, "HSE06, relaxed": 4.57}, {"member": "cell 7, site 101 (In2Zn2)", "note": "Its own metals are In2Zn.", "r²SCAN": 4.79, "HSE06": 4.89, "DD-PBE0": 4.9, "HISS": 5.02, "HSE06, relaxed": 4.87}, {"member": "cell 7, site 121 (In2Ga)", "r²SCAN": 4.39, "HSE06": 4.44, "DD-PBE0": 4.45, "HISS": 4.49, "HSE06, relaxed": 4.44}], "agreement": {"margin": 0.05, "all methods": {"on_each_member's_sign": {"agree": 14, "disagree": 0}, "on_each_pair's_order": {"agree": 67, "disagree": 4, "too_close_to_tell": 20}}, "HSE06 against r²SCAN": {"on_each_member's_sign": {"agree": 14, "disagree": 0}, "on_each_pair's_order": {"agree": 71, "disagree": 3, "too_close_to_tell": 17}, "mean_difference": 0.104, "mean_absolute_difference_as_percent_of_the_mean_size": 2.6, "mean_absolute_difference_in_changes_between_members_as_percent_of_their_mean_size": 50.6}, "DD-PBE0 against r²SCAN": {"on_each_member's_sign": {"agree": 14, "disagree": 0}, "on_each_pair's_order": {"agree": 70, "disagree": 3, "too_close_to_tell": 18}, "mean_difference": 0.114, "mean_absolute_difference_as_percent_of_the_mean_size": 2.9, "mean_absolute_difference_in_changes_between_members_as_percent_of_their_mean_size": 54.1}, "HISS against r²SCAN": {"on_each_member's_sign": {"agree": 14, "disagree": 0}, "on_each_pair's_order": {"agree": 67, "disagree": 4, "too_close_to_tell": 20}, "mean_difference": 0.204, "mean_absolute_difference_as_percent_of_the_mean_size": 5.4, "mean_absolute_difference_in_changes_between_members_as_percent_of_their_mean_size": 100.9}, "HSE06, relaxed against r²SCAN": {"on_each_member's_sign": {"agree": 14, "disagree": 0}, "on_each_pair's_order": {"agree": 72, "disagree": 2, "too_close_to_tell": 17}, "mean_difference": 0.0914, "mean_absolute_difference_as_percent_of_the_mean_size": 2.4, "mean_absolute_difference_in_changes_between_members_as_percent_of_their_mean_size": 45.1}}}, {"quantity": "the formation energy at charge −1, in eV", "methods_and_checks": ["Plane-wave PAW DFT in our DFT code, in periodic amorphous cells of about 72 metal atoms that a learned potential quenched and r²SCAN relaxed. r²SCAN found the structures, and the hybrids are single points there. DD-PBE0 has 1/ε∞ of exact exchange, and HISS is a double range-separated hybrid. Each site is an O that was chosen at random, apart from its cell's others. \"HSE06, relaxed\" is no single point, but has each structure converged again in HSE06. At each charge DFT relaxed starting structures about the site. Where a first round of those gave a form of the wanted sort, with an even number of electrons, a learned potential proposed more. The lowest form of that sort was taken, which needn't be the lowest in the cell. Where hops were searched, it then settled, step by step, into any lower minimum that it reaches with its charge kept, either over less than 0.2 eV or, if that minimum is no hop away, by a way no higher than its lowest hop. The film wasn't annealed about it. At −1 it's the ion N³⁻ at the chosen O's site, or within 2.5 Å of it. At 0 that N has one hole, and at +1 it's bonded to a neighbouring O, wherever the two then lie. A lone N with two holes, or one that is bonded to several O, wasn't searched. A single hole counts as trapped if two atoms have at least 0.45 of its spin in r²SCAN, by Hirshfeld's moments. r²SCAN tends to spread a hole, and to distort the film too little about it. It may find none where a hybrid would, and the hybrids' single points may bind one too weakly. That, or a missed form, would make the correlation energy U too low. A formation energy has the Fermi level at the same method's conduction edge, counts N from ½N₂ and O from ½O₂ at rest, and has Kumagai and Oba's correction for a charge's images. A level (q/q′) is the Fermi level at which those charges' lowest forms tie. Unless they say otherwise, levels are counted from the same method's conduction edge in the perfect cell, with its atoms at rest, so a positive one is in the band. The valence edge is that cell's highest filled level, and a level under it means that the holes would rather be in the band. Two charges' forms may lie at different places, and what is calculated from both then includes the energy of that move. A site that has no such form, as one that traps nothing, has no value. At 30 sites of ten such defects in three compositions, r²SCAN's search was repeated with up to twice the starts and other random shakes. Of their 55 forms, 51 kept their energy within 0.05 eV. The other four differed by 0.3 to 0.5 eV (20 to 35% of r²SCAN's mean gap), two each way, so a search can miss a lower form. In cells four times as large, relaxed again in r²SCAN at the lower cutoff and with no new search, 55 formation energies moved by 0.13 eV, and 39 levels by 0.12 (root mean squares; both about 9% of that gap). Those of charged added O, of two holes and of two trapped electrons moved by up to 0.5. At the same structures, 16 r²SCAN levels differed in VASP by 0.04 eV, and 47 formation energies by 0.08 (root mean squares; 3 and 6% of that gap). From each method's conduction edge, 27 two-electron levels of added O, and of N, F or Cl in an O's place, lay on average 0.60 eV higher in r²SCAN than in the RPA with G₀W₀'s edge, and 0.42 higher in HSE06 (20 and 14% of G₀W₀'s gap). DD-PBE0's and HISS's differed from the RPA's by 2 and 4% of it (root mean squares). No energy or level of this defect in an amorphous film was compared with a measurement, so those and their trends with composition are unchecked. In crystals, the enthalpies of making Zn₃N₂, GaN and InN from their metals' oxides and N₂, with O₂ given off, were compared with measured ones, at 298 K and with r²SCAN's harmonic modes. HSE06's were 8% too low (0.39 eV for each N; a root mean square), which misses our bar of 0.2 eV, DD-PBE0's 8%, r²SCAN's 6% and HISS's 3%. HSE06's changes between metals were off by 22% of the measured changes, within our bar of 50%. In crystalline ZnO, the (0/−1) level's depth under the conduction edge was compared with a measured optical threshold. HSE06's was 45% too shallow (0.95 eV), which misses our bar of 0.3 eV, r²SCAN's 72%, DD-PBE0's 30% and HISS's 27%, though a threshold can overstate a level's depth. There HSE06 puts most of the neutral form's hole on N, as is observed. The level's change between oxides is unchecked. HSE06's gap of amorphous InGaZnO₄ is 21% under measured ones, and DD-PBE0's and HISS's are 8 to 9% over."], "members": [{"member": "cell 1, site 137 (InZn3)", "note": "One of its forms is shallow in r²SCAN.", "r²SCAN": 4.77, "HSE06": 4.54, "DD-PBE0": 4.24, "HISS": 4.32, "HSE06, relaxed": 4.51}, {"member": "cell 1, site 149 (In2Zn2)", "note": "One of its forms is shallow in r²SCAN.", "r²SCAN": 4.56, "HSE06": 4.36, "DD-PBE0": 4.06, "HISS": 4.2, "HSE06, relaxed": 4.32}, {"member": "cell 2, site 109 (InGaZn)", "note": "Its own metals are InGaZn2. Its defect led to a lower form of the cell.", "r²SCAN": 4.17, "HSE06": 3.92, "DD-PBE0": 3.6, "HISS": 3.66, "HSE06, relaxed": 3.88}, {"member": "cell 2, site 145 (In3)", "note": "Its own metals are In4.", "r²SCAN": 4.56, "HSE06": 4.38, "DD-PBE0": 4.08, "HISS": 4.29, "HSE06, relaxed": 4.33}, {"member": "cell 3, site 73 (InGaZn)", "note": "Its own metals are InGaZn2. Its defect led to a lower form of the cell.", "r²SCAN": 4.61, "HSE06": 4.39, "DD-PBE0": 4.09, "HISS": 4.22, "HSE06, relaxed": 4.34}, {"member": "cell 3, site 97 (In4)", "r²SCAN": 3.69, "HSE06": 3.4, "DD-PBE0": 3.09, "HISS": 3.21, "HSE06, relaxed": 3.36}, {"member": "cell 4, site 151 (In2Ga)", "note": "Its own metals are In2GaZn.", "r²SCAN": 4.23, "HSE06": 3.95, "DD-PBE0": 3.64, "HISS": 3.7, "HSE06, relaxed": 3.92}, {"member": "cell 4, site 81 (In2Zn2)", "note": "Its own metals are In2Zn3.", "r²SCAN": 4.37, "HSE06": 4.16, "DD-PBE0": 3.85, "HISS": 3.99, "HSE06, relaxed": 4.12}, {"member": "cell 5, site 148 (In2Zn2)", "r²SCAN": 4.12, "HSE06": 3.91, "DD-PBE0": 3.59, "HISS": 3.69, "HSE06, relaxed": 3.87}, {"member": "cell 5, site 76 (Zn4)", "r²SCAN": 4.41, "HSE06": 4.23, "DD-PBE0": 3.92, "HISS": 4.01, "HSE06, relaxed": 4.18}, {"member": "cell 6, site 120 (In2Zn2)", "note": "One of its forms is shallow in r²SCAN.", "r²SCAN": 4.66, "HSE06": 4.41, "DD-PBE0": 4.1, "HISS": 4.22, "HSE06, relaxed": 4.35}, {"member": "cell 6, site 130 (InZn2)", "note": "Its own metals are InZn3.", "r²SCAN": 4.24, "HSE06": 4.06, "DD-PBE0": 3.75, "HISS": 3.9, "HSE06, relaxed": 4.02}, {"member": "cell 7, site 101 (In2Zn2)", "note": "Its own metals are In2Zn3.", "r²SCAN": 4.6, "HSE06": 4.39, "DD-PBE0": 4.09, "HISS": 4.26, "HSE06, relaxed": 4.36}, {"member": "cell 7, site 121 (In2Ga)", "r²SCAN": 4.41, "HSE06": 4.22, "DD-PBE0": 3.91, "HISS": 4.06, "HSE06, relaxed": 4.18}], "agreement": {"margin": 0.05, "all methods": {"on_each_member's_sign": {"agree": 14, "disagree": 0}, "on_each_pair's_order": {"agree": 73, "disagree": 1, "too_close_to_tell": 17}}, "HSE06 against r²SCAN": {"on_each_member's_sign": {"agree": 14, "disagree": 0}, "on_each_pair's_order": {"agree": 74, "disagree": 0, "too_close_to_tell": 17}, "mean_difference": -0.22, "mean_absolute_difference_as_percent_of_the_mean_size": 5.0, "mean_absolute_difference_in_changes_between_members_as_percent_of_their_mean_size": 13.1}, "DD-PBE0 against r²SCAN": {"on_each_member's_sign": {"agree": 14, "disagree": 0}, "on_each_pair's_order": {"agree": 74, "disagree": 0, "too_close_to_tell": 17}, "mean_difference": -0.528, "mean_absolute_difference_as_percent_of_the_mean_size": 12.0, "mean_absolute_difference_in_changes_between_members_as_percent_of_their_mean_size": 14.0}, "HISS against r²SCAN": {"on_each_member's_sign": {"agree": 14, "disagree": 0}, "on_each_pair's_order": {"agree": 73, "disagree": 1, "too_close_to_tell": 17}, "mean_difference": -0.405, "mean_absolute_difference_as_percent_of_the_mean_size": 9.2, "mean_absolute_difference_in_changes_between_members_as_percent_of_their_mean_size": 27.1}, "HSE06, relaxed against r²SCAN": {"on_each_member's_sign": {"agree": 14, "disagree": 0}, "on_each_pair's_order": {"agree": 74, "disagree": 0, "too_close_to_tell": 17}, "mean_difference": -0.261, "mean_absolute_difference_as_percent_of_the_mean_size": 6.0, "mean_absolute_difference_in_changes_between_members_as_percent_of_their_mean_size": 12.8}}}, {"quantity": "the energy of filling the same site's vacancy from ½N₂, from charge 0 to −1, with electrons at the conduction edge, in eV", "methods_and_checks": ["Plane-wave PAW DFT in our DFT code, in periodic amorphous cells of about 72 metal atoms that a learned potential quenched and r²SCAN relaxed. r²SCAN found the structures, and the hybrids are single points there. DD-PBE0 has 1/ε∞ of exact exchange, and HISS is a double range-separated hybrid. Each site is an O that was chosen at random, apart from its cell's others. \"HSE06, relaxed\" is no single point, but has each structure converged again in HSE06. At each charge DFT relaxed starting structures about the site. Where a first round of those gave a form of the wanted sort, with an even number of electrons, a learned potential proposed more. The lowest form of that sort was taken, which needn't be the lowest in the cell. Where hops were searched, it then settled, step by step, into any lower minimum that it reaches with its charge kept, either over less than 0.2 eV or, if that minimum is no hop away, by a way no higher than its lowest hop. The film wasn't annealed about it. At −1 it's the ion N³⁻ at the chosen O's site, or within 2.5 Å of it. At 0 that N has one hole, and at +1 it's bonded to a neighbouring O, wherever the two then lie. A lone N with two holes, or one that is bonded to several O, wasn't searched. A single hole counts as trapped if two atoms have at least 0.45 of its spin in r²SCAN, by Hirshfeld's moments. r²SCAN tends to spread a hole, and to distort the film too little about it. It may find none where a hybrid would, and the hybrids' single points may bind one too weakly. That, or a missed form, would make the correlation energy U too low. A formation energy has the Fermi level at the same method's conduction edge, counts N from ½N₂ and O from ½O₂ at rest, and has Kumagai and Oba's correction for a charge's images. A level (q/q′) is the Fermi level at which those charges' lowest forms tie. Unless they say otherwise, levels are counted from the same method's conduction edge in the perfect cell, with its atoms at rest, so a positive one is in the band. The valence edge is that cell's highest filled level, and a level under it means that the holes would rather be in the band. Two charges' forms may lie at different places, and what is calculated from both then includes the energy of that move. A site that has no such form, as one that traps nothing, has no value. At 30 sites of ten such defects in three compositions, r²SCAN's search was repeated with up to twice the starts and other random shakes. Of their 55 forms, 51 kept their energy within 0.05 eV. The other four differed by 0.3 to 0.5 eV (20 to 35% of r²SCAN's mean gap), two each way, so a search can miss a lower form. In cells four times as large, relaxed again in r²SCAN at the lower cutoff and with no new search, 55 formation energies moved by 0.13 eV, and 39 levels by 0.12 (root mean squares; both about 9% of that gap). Those of charged added O, of two holes and of two trapped electrons moved by up to 0.5. At the same structures, 16 r²SCAN levels differed in VASP by 0.04 eV, and 47 formation energies by 0.08 (root mean squares; 3 and 6% of that gap). From each method's conduction edge, 27 two-electron levels of added O, and of N, F or Cl in an O's place, lay on average 0.60 eV higher in r²SCAN than in the RPA with G₀W₀'s edge, and 0.42 higher in HSE06 (20 and 14% of G₀W₀'s gap). DD-PBE0's and HISS's differed from the RPA's by 2 and 4% of it (root mean squares). No energy or level of this defect in an amorphous film was compared with a measurement, so those and their trends with composition are unchecked. In crystals, the enthalpies of making Zn₃N₂, GaN and InN from their metals' oxides and N₂, with O₂ given off, were compared with measured ones, at 298 K and with r²SCAN's harmonic modes. HSE06's were 8% too low (0.39 eV for each N; a root mean square), which misses our bar of 0.2 eV, DD-PBE0's 8%, r²SCAN's 6% and HISS's 3%. HSE06's changes between metals were off by 22% of the measured changes, within our bar of 50%. In crystalline ZnO, the (0/−1) level's depth under the conduction edge was compared with a measured optical threshold. HSE06's was 45% too shallow (0.95 eV), which misses our bar of 0.3 eV, r²SCAN's 72%, DD-PBE0's 30% and HISS's 27%, though a threshold can overstate a level's depth. There HSE06 puts most of the neutral form's hole on N, as is observed. The level's change between oxides is unchecked. HSE06's gap of amorphous InGaZnO₄ is 21% under measured ones, and DD-PBE0's and HISS's are 8 to 9% over."], "members": [{"member": "cell 1, site 137 (InZn3)", "note": "The bare vacancy is shallow in r²SCAN.", "r²SCAN": 1.2, "HSE06": 1.17, "DD-PBE0": 0.84, "HISS": 0.53, "HSE06, relaxed": 1.15}, {"member": "cell 1, site 149 (In2Zn2)", "note": "The bare vacancy is shallow in r²SCAN.", "r²SCAN": 1.23, "HSE06": 1.08, "DD-PBE0": 0.67, "HISS": 0.14, "HSE06, relaxed": 1.09}, {"member": "cell 2, site 145 (In3)", "r²SCAN": 1.55, "HSE06": 1.77, "DD-PBE0": 1.44, "HISS": 1.51, "HSE06, relaxed": 1.72}, {"member": "cell 3, site 73 (InGaZn)", "note": "Its defect led to a lower form of the cell. The bare vacancy is shallow in r²SCAN.", "r²SCAN": 1.4, "HSE06": 1.44, "DD-PBE0": 1.12, "HISS": 1.04, "HSE06, relaxed": 1.4}, {"member": "cell 3, site 97 (In4)", "r²SCAN": 0.88, "HSE06": 0.86, "DD-PBE0": 0.53, "HISS": 0.27, "HSE06, relaxed": 0.81}, {"member": "cell 4, site 151 (In2Ga)", "r²SCAN": 1.43, "HSE06": 1.34, "DD-PBE0": 1.0, "HISS": 0.64, "HSE06, relaxed": 1.31}, {"member": "cell 4, site 81 (In2Zn2)", "r²SCAN": 1.3, "HSE06": 1.34, "DD-PBE0": 1.0, "HISS": 0.82, "HSE06, relaxed": 1.29}, {"member": "cell 5, site 148 (In2Zn2)", "r²SCAN": 1.12, "HSE06": 1.07, "DD-PBE0": 0.73, "HISS": 0.39, "HSE06, relaxed": 1.03}, {"member": "cell 5, site 76 (Zn4)", "r²SCAN": 0.9, "HSE06": 0.84, "DD-PBE0": 0.5, "HISS": 0.08, "HSE06, relaxed": 0.8}, {"member": "cell 6, site 120 (In2Zn2)", "r²SCAN": 1.35, "HSE06": 1.42, "DD-PBE0": 1.08, "HISS": 0.81, "HSE06, relaxed": 1.36}, {"member": "cell 6, site 130 (InZn2)", "r²SCAN": 0.93, "HSE06": 0.94, "DD-PBE0": 0.61, "HISS": 0.38, "HSE06, relaxed": 0.89}, {"member": "cell 7, site 101 (In2Zn2)", "r²SCAN": 1.93, "HSE06": 1.98, "DD-PBE0": 1.64, "HISS": 1.41, "HSE06, relaxed": 1.94}], "agreement": {"margin": 0.05, "all methods": {"on_each_member's_sign": {"agree": 12, "disagree": 0}, "on_each_pair's_order": {"agree": 52, "disagree": 6, "too_close_to_tell": 8}}, "HSE06 against r²SCAN": {"on_each_member's_sign": {"agree": 12, "disagree": 0}, "on_each_pair's_order": {"agree": 56, "disagree": 1, "too_close_to_tell": 9}, "mean_difference": 0.0025, "mean_absolute_difference_as_percent_of_the_mean_size": 5.5, "mean_absolute_difference_in_changes_between_members_as_percent_of_their_mean_size": 30.5}, "DD-PBE0 against r²SCAN": {"on_each_member's_sign": {"agree": 12, "disagree": 0}, "on_each_pair's_order": {"agree": 56, "disagree": 2, "too_close_to_tell": 8}, "mean_difference": -0.338, "mean_absolute_difference_as_percent_of_the_mean_size": 26.7, "mean_absolute_difference_in_changes_between_members_as_percent_of_their_mean_size": 34.8}, "HISS against r²SCAN": {"on_each_member's_sign": {"agree": 12, "disagree": 0}, "on_each_pair's_order": {"agree": 52, "disagree": 6, "too_close_to_tell": 8}, "mean_difference": -0.6, "mean_absolute_difference_as_percent_of_the_mean_size": 47.3, "mean_absolute_difference_in_changes_between_members_as_percent_of_their_mean_size": 84.8}, "HSE06, relaxed against r²SCAN": {"on_each_member's_sign": {"agree": 12, "disagree": 0}, "on_each_pair's_order": {"agree": 57, "disagree": 0, "too_close_to_tell": 9}, "mean_difference": -0.0358, "mean_absolute_difference_as_percent_of_the_mean_size": 5.3, "mean_absolute_difference_in_changes_between_members_as_percent_of_their_mean_size": 26.2}}}, {"quantity": "the energy of filling the same site's vacancy from ½N₂, from charge +2 to −1, with electrons at the conduction edge, in eV", "methods_and_checks": ["Plane-wave PAW DFT in our DFT code, in periodic amorphous cells of about 72 metal atoms that a learned potential quenched and r²SCAN relaxed. r²SCAN found the structures, and the hybrids are single points there. DD-PBE0 has 1/ε∞ of exact exchange, and HISS is a double range-separated hybrid. Each site is an O that was chosen at random, apart from its cell's others. \"HSE06, relaxed\" is no single point, but has each structure converged again in HSE06. At each charge DFT relaxed starting structures about the site. Where a first round of those gave a form of the wanted sort, with an even number of electrons, a learned potential proposed more. The lowest form of that sort was taken, which needn't be the lowest in the cell. Where hops were searched, it then settled, step by step, into any lower minimum that it reaches with its charge kept, either over less than 0.2 eV or, if that minimum is no hop away, by a way no higher than its lowest hop. The film wasn't annealed about it. At −1 it's the ion N³⁻ at the chosen O's site, or within 2.5 Å of it. At 0 that N has one hole, and at +1 it's bonded to a neighbouring O, wherever the two then lie. A lone N with two holes, or one that is bonded to several O, wasn't searched. A single hole counts as trapped if two atoms have at least 0.45 of its spin in r²SCAN, by Hirshfeld's moments. r²SCAN tends to spread a hole, and to distort the film too little about it. It may find none where a hybrid would, and the hybrids' single points may bind one too weakly. That, or a missed form, would make the correlation energy U too low. A formation energy has the Fermi level at the same method's conduction edge, counts N from ½N₂ and O from ½O₂ at rest, and has Kumagai and Oba's correction for a charge's images. A level (q/q′) is the Fermi level at which those charges' lowest forms tie. Unless they say otherwise, levels are counted from the same method's conduction edge in the perfect cell, with its atoms at rest, so a positive one is in the band. The valence edge is that cell's highest filled level, and a level under it means that the holes would rather be in the band. Two charges' forms may lie at different places, and what is calculated from both then includes the energy of that move. A site that has no such form, as one that traps nothing, has no value. At 30 sites of ten such defects in three compositions, r²SCAN's search was repeated with up to twice the starts and other random shakes. Of their 55 forms, 51 kept their energy within 0.05 eV. The other four differed by 0.3 to 0.5 eV (20 to 35% of r²SCAN's mean gap), two each way, so a search can miss a lower form. In cells four times as large, relaxed again in r²SCAN at the lower cutoff and with no new search, 55 formation energies moved by 0.13 eV, and 39 levels by 0.12 (root mean squares; both about 9% of that gap). Those of charged added O, of two holes and of two trapped electrons moved by up to 0.5. At the same structures, 16 r²SCAN levels differed in VASP by 0.04 eV, and 47 formation energies by 0.08 (root mean squares; 3 and 6% of that gap). From each method's conduction edge, 27 two-electron levels of added O, and of N, F or Cl in an O's place, lay on average 0.60 eV higher in r²SCAN than in the RPA with G₀W₀'s edge, and 0.42 higher in HSE06 (20 and 14% of G₀W₀'s gap). DD-PBE0's and HISS's differed from the RPA's by 2 and 4% of it (root mean squares). No energy or level of this defect in an amorphous film was compared with a measurement, so those and their trends with composition are unchecked. In crystals, the enthalpies of making Zn₃N₂, GaN and InN from their metals' oxides and N₂, with O₂ given off, were compared with measured ones, at 298 K and with r²SCAN's harmonic modes. HSE06's were 8% too low (0.39 eV for each N; a root mean square), which misses our bar of 0.2 eV, DD-PBE0's 8%, r²SCAN's 6% and HISS's 3%. HSE06's changes between metals were off by 22% of the measured changes, within our bar of 50%. In crystalline ZnO, the (0/−1) level's depth under the conduction edge was compared with a measured optical threshold. HSE06's was 45% too shallow (0.95 eV), which misses our bar of 0.3 eV, r²SCAN's 72%, DD-PBE0's 30% and HISS's 27%, though a threshold can overstate a level's depth. There HSE06 puts most of the neutral form's hole on N, as is observed. The level's change between oxides is unchecked. HSE06's gap of amorphous InGaZnO₄ is 21% under measured ones, and DD-PBE0's and HISS's are 8 to 9% over."], "members": [{"member": "cell 1, site 137 (InZn3)", "r²SCAN": 2.27, "HSE06": 1.82, "DD-PBE0": 0.84, "HISS": 0.45, "HSE06, relaxed": 1.71}, {"member": "cell 1, site 149 (In2Zn2)", "r²SCAN": 2.06, "DD-PBE0": 0.63, "HISS": 0.3, "HSE06, relaxed": 1.47}, {"member": "cell 2, site 145 (In3)", "r²SCAN": 2.31, "HSE06": 2.11, "DD-PBE0": 1.15, "HISS": 1.3, "HSE06, relaxed": 1.98}, {"member": "cell 3, site 73 (InGaZn)", "note": "Its defect led to a lower form of the cell."}, {"member": "cell 3, site 97 (In4)", "r²SCAN": 1.52, "HSE06": 0.9, "DD-PBE0": -0.07, "HISS": -0.33, "HSE06, relaxed": 0.79}, {"member": "cell 4, site 151 (In2Ga)", "r²SCAN": 1.22, "HSE06": 0.62, "DD-PBE0": -0.37, "HISS": -0.83, "HSE06, relaxed": 0.53}, {"member": "cell 4, site 81 (In2Zn2)", "r²SCAN": 2.05, "HSE06": 1.62, "DD-PBE0": 0.64, "HISS": 0.42, "HSE06, relaxed": 1.54}, {"member": "cell 5, site 148 (In2Zn2)", "r²SCAN": 1.63, "HSE06": 1.32, "DD-PBE0": 0.32, "HISS": -0.01, "HSE06, relaxed": 1.2}, {"member": "cell 5, site 76 (Zn4)", "r²SCAN": 1.2, "HSE06": 0.66, "DD-PBE0": -0.35, "HISS": -0.97, "HSE06, relaxed": 0.56}, {"member": "cell 6, site 120 (In2Zn2)", "r²SCAN": 1.46, "HSE06": 0.95, "DD-PBE0": -0.03, "HISS": -0.36, "HSE06, relaxed": 0.83}, {"member": "cell 6, site 130 (InZn2)", "HSE06": 1.26, "DD-PBE0": 0.28, "HISS": 0.1, "HSE06, relaxed": 1.11}, {"member": "cell 7, site 101 (In2Zn2)", "r²SCAN": 1.99, "HSE06": 1.68, "DD-PBE0": 0.71, "HISS": 0.67}]}]}